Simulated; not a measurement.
{"material": "Mo in hcp Co at 450 K", "family": "solutes at the grain boundaries of liners, plugs and other chip metals", "design": {"metal": "hcp Co", "solute": "Mo", "kelvin": 450}, "subject": "A solute's segregation to high-angle grain boundaries of a metal", "method": "The DFT code: r²SCAN with PAW at 420 eV and Gaussian smearing of 0.2 eV, extrapolated to none, with spin where the host is Co, and a starting spin on solutes that may keep one. One solute lies in a crystal of 96 to 128 atoms, or at one of three high-angle boundaries in a periodic bicrystal of 80 to 112. The learned potential PET-OMat (or PET-MAD, for Ti, and for O and F in Co, Mo and W) picks up to four sites at each, and DFT relaxes them. The boundaries' widths, the harmonic vibrations and the thermal expansion come from such a potential. White and Coghlan's isotherm combines the sites. Each energy is corrected, from DFT's stress, for the strain that the cell would release if the grain could swell or the boundary widen. The boundary's stiffness is the potential's.", "check_against_measurements": {"summary": "No usable free energy of one solute was found measured in any of these metals, so the checks are on others. On fourteen pairs in Cu, Ni, Al, Pt and Nb, the change between two solutes was 0.28 eV off, against 0.46 for predicting no change, and on ten in Fe it was 0.55 against 0.35, mostly since P and S were 1.1 and 0.7 eV too strong, with nearly every large change in the right direction. The measured values were about 0.6 of ours, so the error grows with the strength. Four pairs in hcp metals were checked, which is too few for a verdict. Ca and Y in Mg (−0.37 and −0.25 eV) were near the −0.32 and −0.27 that we derived from single boundaries' profiles (Mouhib 2024, whose own value from the peak is about −0.16, and Robson 2016). Co and Cr in Zr were too strong by 1.2 and 0.5 eV, against tracer diffusion's −0.07 and 0 (Corvalán Moya 2007), and the cause is unchecked. In an as-grown Ru film, which needn't be at equilibrium, one impurity that segregates in our calculation wasn't enriched at the boundaries (Wang and co-workers). Nothing checks the deepest site or the added volume, and the clean boundaries' energies, which the reports print, failed a check against hot metals, by threefold in W and Mo.", "properties": {"free energy of segregation to the boundaries": {"bar": "unchecked", "least_change_taken_as_resolved": "0.7 eV"}}, "failed": {"a clean boundary's energy": "an error in a change of 0.60 in the logarithm, against a bar of 0.30 and 0.50 for predicting no change"}}, "limits": "Three ordered boundaries stand for a polycrystal's. The sites fill independently, so solutes neither attract nor repel one another, beyond their own images 5 to 10 Å away. Whether the solute would dissolve or precipitate isn't tested. A site is set aside if the boundary rebuilds around it and stays so without the solute. In the small cell one grain can slide about 1 Å towards a solute. Such sites are kept, and their number is rough. A solute with no preference comes out near −0.05 eV, since the sites that are counted can make several monolayers. The boundaries in Ti, hcp Co and Au include twins or other boundaries of low energy, since some that are more general rebuild in the potential. r²SCAN in the DFT code gives hcp Co a fault of −75 mJ/m², against a measured 27 (Korner 1983), and magnetises Pd, which is held nonmagnetic here. The causes are unchecked. A solute with spin starts from one state in each cell, and no lower one is sought. In test cells of non-magnetic metals, of which only Cu's had a grain boundary, other starts lowered none by more than 0.13 eV, except Co in Au (0.7 eV). At the twist boundaries of Ti and hcp Co, the k-mesh lacks some of the cell's symmetry along its long axis, which the DFT code may warn of. The effect wasn't measured.", "values": [{"property": "volume that one dissolved atom adds", "value": 4.453, "unit": "Å³"}, {"property": "free energy of segregation to the boundaries", "value": -0.15, "unit": "eV"}, {"property": "segregation energy at the deepest site that was calculated", "value": -0.222, "unit": "eV"}], "free_energy_of_segregation_eV_by_kelvin": {"400": -0.148, "500": -0.153, "600": -0.161, "700": -0.17, "800": -0.181, "900": -0.193}, "report": "Co is hcp here, with a = 2.471 Å, c = 4.017 Å and a bulk modulus of 233 GPa, and is ferromagnetic, with 1.88 µB an atom.\nIn the grain, Mo (in place of one Co, 12 neighbours at 2.52 Å and the next at 3.47, -0.5 µB) changes the volume by +4.45 Å³, or +42% of one Co atom's. The learned potential PET-OMat relaxed that cell, and r²SCAN relaxed it further.\nThe energy to move one Mo from the grain to each site, without vibrations, so that a negative one attracts it. The learned potential PET-OMat picked and first relaxed these sites, and r²SCAN in the DFT code relaxed them further wherever its forces asked for that. A site's number names a place in that clean boundary, and is the same for every solute in this metal. Its count can take in other sites that are nearly alike.\n  (11-22) twin, clean 0.46 J/m² at 0 K:\n    -0.18 eV, counted as 9.9 sites/nm² (in place of one Co, 0.0 Å from site 3, with like sites only 2.48 Å apart, 12 neighbours at 2.52–2.61 Å and the next at 3.40, -0.4 µB)\n    -0.05 eV, counted as 19.8 sites/nm² (in place of one Co, 0.1 Å from site 1, with like sites only 2.31 Å apart, 11 neighbours at 2.37–2.60 Å and the next at 3.23, -0.4 µB)\n    -0.00 eV, counted as 29.7 sites/nm² (in place of one Co, 0.0 Å from site 5, with like sites only 2.46 Å apart, 12 neighbours at 2.51–2.55 Å and the next at 3.42, -0.5 µB)\n    Sites set aside, since the metal stayed rebuilt in the potential once the solute was gone: 1.\n  (10-13) twin, clean 0.31 J/m² at 0 K:\n    -0.22 eV, counted as 5.3 sites/nm² (in place of one Co, 0.1 Å from site 4, with like sites only 2.47 Å apart, 12 neighbours at 2.52–2.62 Å and the next at 3.43, -0.4 µB)\n    -0.04 eV, counted as 10.7 sites/nm² (in place of one Co, 0.0 Å from site 7, with like sites only 2.45 Å apart, 12 neighbours at 2.45–2.60 Å and the next at 3.40, -0.4 µB)\n    +0.06 eV, counted as 32.1 sites/nm² (in place of one Co, 0.0 Å from site 8, with like sites only 2.47 Å apart, 12 neighbours at 2.49–2.57 Å and the next at 3.44, -0.5 µB)\n  Σ7(0001) twist, clean 0.39 J/m² at 0 K:\n    -0.09 eV, counted as 16.2 sites/nm² (in place of one Co, 0.4 Å from site 1, with like sites only 2.26 Å apart, 10 neighbours at 2.31–2.63 Å and the next at 3.06, -0.2 µB)\n    +0.14 eV, counted as 32.4 sites/nm² (in place of one Co, 0.0 Å from site 6, with like sites only 2.42 Å apart, 12 neighbours at 2.49–2.56 Å and the next at 3.44, -0.3 µB)\n    +0.16 eV, counted as 27.0 sites/nm² (in place of one Co, 0.0 Å from site 7, 12 neighbours at 2.51–2.55 Å and the next at 3.43, -0.4 µB)\n    Sites set aside, since the metal stayed rebuilt in the potential once the solute was gone: 1.\nTo the three boundaries together, at 450 K and a quarter of a monolayer, the free energy of segregation is -0.15 eV. It would be -0.12 without the vibrations and thermal expansion, which are the learned potential's, on the structures that it relaxed.\nThe isotherm gives every solute a lone atom's energy, even on neighbouring sites. If only every second one could fill where like sites are marked as close, and no site but those listed, the free energy would be -0.11 eV.", "cells": [{"cell": "clean grain", "dft_version": "0.2.0", "k_mesh": [7, 7, 5], "energy_eV": -492626.2541884353, "stress_GPa": [[-0.0817, 0.0, -0.0], [0.0, -0.0817, -0.0], [-0.0, -0.0, -0.3744]], "total_site_moment_bohr_magnetons": 180.86, "start_made_by": "the ideal lattice", "start_angstrom": {"symbols": ["Co", "Co", "Co", "Co", "Co", "Co", "Co", "Co", "Co", "Co", "Co", "Co", "Co", "Co", "Co", "Co", "Co", "Co", "Co", "Co", "Co", "Co", "Co", "Co", "Co", "Co", "Co", "Co", "Co", "Co", "Co", "Co", "Co", "Co", "Co", "Co", "Co", "Co", "Co", "Co", "Co", "Co", "Co", "Co", "Co", "Co", "Co", "Co", "Co", "Co", "Co", "Co", "Co", "Co", "Co", "Co", "Co", "Co", "Co", "Co", "Co", "Co", "Co", "Co", "Co", "Co", "Co", "Co", "Co", "Co", "Co", "Co", "Co", "Co", "Co", "Co", "Co", "Co", "Co", "Co", "Co", "Co", "Co", "Co", "Co", "Co", "Co", "Co", "Co", "Co", "Co", "Co", "Co", "Co", "Co", "Co"], "cell": [[9.8848, 0.0, 0.0], [-4.9424, 8.560488, 0.0], [0.0, 0.0, 12.0507]], "positions": [[0.0, 0.0, 0.0], [0.0, 1.426748, 2.00845], [0.0, 0.0, 4.0169], [0.0, 1.426748, 6.02535], [0.0, 0.0, 8.0338], [0.0, 1.426748, 10.04225], [-1.2356, 2.140122, 0.0], [-1.2356, 3.56687, 2.00845], [-1.2356, 2.140122, 4.0169], [-1.2356, 3.56687, 6.02535], [-1.2356, 2.140122, 8.0338], [-1.2356, 3.56687, 10.04225], [-2.4712, 4.280244, 0.0], [-2.4712, 5.706992, 2.00845], [-2.4712, 4.280244, 4.0169], [-2.4712, 5.706992, 6.02535], [-2.4712, 4.280244, 8.0338], [-2.4712, 5.706992, 10.04225], [-3.7068, 6.420366, 0.0], [-3.7068, 7.847114, 2.00845], [-3.7068, 6.420366, 4.0169], [-3.7068, 7.847114, 6.02535], [-3.7068, 6.420366, 8.0338], [-3.7068, 7.847114, 10.04225], [2.4712, 0.0, 0.0], [2.4712, 1.426748, 2.00845], [2.4712, 0.0, 4.0169], [2.4712, 1.426748, 6.02535], [2.4712, 0.0, 8.0338], [2.4712, 1.426748, 10.04225], [1.2356, 2.140122, 0.0], [1.2356, 3.56687, 2.00845], [1.2356, 2.140122, 4.0169], [1.2356, 3.56687, 6.02535], [1.2356, 2.140122, 8.0338], [1.2356, 3.56687, 10.04225], [0.0, 4.280244, 0.0], [0.0, 5.706992, 2.00845], [0.0, 4.280244, 4.0169], [0.0, 5.706992, 6.02535], [0.0, 4.280244, 8.0338], [0.0, 5.706992, 10.04225], [-1.2356, 6.420366, 0.0], [-1.2356, 7.847114, 2.00845], [-1.2356, 6.420366, 4.0169], [-1.2356, 7.847114, 6.02535], [-1.2356, 6.420366, 8.0338], [-1.2356, 7.847114, 10.04225], [4.9424, 0.0, 0.0], [4.9424, 1.426748, 2.00845], [4.9424, 0.0, 4.0169], [4.9424, 1.426748, 6.02535], [4.9424, 0.0, 8.0338], [4.9424, 1.426748, 10.04225], [3.7068, 2.140122, 0.0], [3.7068, 3.56687, 2.00845], [3.7068, 2.140122, 4.0169], [3.7068, 3.56687, 6.02535], [3.7068, 2.140122, 8.0338], [3.7068, 3.56687, 10.04225], [2.4712, 4.280244, 0.0], [2.4712, 5.706992, 2.00845], [2.4712, 4.280244, 4.0169], [2.4712, 5.706992, 6.02535], [2.4712, 4.280244, 8.0338], [2.4712, 5.706992, 10.04225], [1.2356, 6.420366, 0.0], [1.2356, 7.847114, 2.00845], [1.2356, 6.420366, 4.0169], [1.2356, 7.847114, 6.02535], [1.2356, 6.420366, 8.0338], [1.2356, 7.847114, 10.04225], [7.4136, 0.0, 0.0], [7.4136, 1.426748, 2.00845], [7.4136, 0.0, 4.0169], [7.4136, 1.426748, 6.02535], [7.4136, 0.0, 8.0338], [7.4136, 1.426748, 10.04225], [6.178, 2.140122, 0.0], [6.178, 3.56687, 2.00845], [6.178, 2.140122, 4.0169], [6.178, 3.56687, 6.02535], [6.178, 2.140122, 8.0338], [6.178, 3.56687, 10.04225], [4.9424, 4.280244, 0.0], [4.9424, 5.706992, 2.00845], [4.9424, 4.280244, 4.0169], [4.9424, 5.706992, 6.02535], [4.9424, 4.280244, 8.0338], [4.9424, 5.706992, 10.04225], [3.7068, 6.420366, 0.0], [3.7068, 7.847114, 2.00845], [3.7068, 6.420366, 4.0169], [3.7068, 7.847114, 6.02535], [3.7068, 6.420366, 8.0338], [3.7068, 7.847114, 10.04225]]}, "relaxed_by_dft_angstrom": {"symbols": ["Co", "Co", "Co", "Co", "Co", "Co", "Co", "Co", "Co", "Co", "Co", "Co", "Co", "Co", "Co", "Co", "Co", "Co", "Co", "Co", "Co", "Co", "Co", "Co", "Co", "Co", "Co", "Co", "Co", "Co", "Co", "Co", "Co", "Co", "Co", "Co", "Co", "Co", "Co", "Co", "Co", "Co", "Co", "Co", "Co", "Co", "Co", "Co", "Co", "Co", "Co", "Co", "Co", "Co", "Co", "Co", "Co", "Co", "Co", "Co", "Co", "Co", "Co", "Co", "Co", "Co", "Co", "Co", "Co", "Co", "Co", "Co", "Co", "Co", "Co", "Co", "Co", "Co", "Co", "Co", "Co", "Co", "Co", "Co", "Co", "Co", "Co", "Co", "Co", "Co", "Co", "Co", "Co", "Co", "Co", "Co"], "cell": [[9.8848, 0.0, 0.0], [-4.9424, 8.560488, 0.0], [0.0, 0.0, 12.0507]], "positions": [[-0.0, 0.0, -0.0], [-0.0, 1.426748, 2.00845], [-0.0, 0.0, 4.0169], [-0.0, 1.426748, 6.02535], [-0.0, 0.0, 8.0338], [-0.0, 1.426748, 10.04225], [-1.2356, 2.140122, -0.0], [-1.2356, 3.56687, 2.00845], [-1.2356, 2.140122, 4.0169], [-1.2356, 3.56687, 6.02535], [-1.2356, 2.140122, 8.0338], [-1.2356, 3.56687, 10.04225], [-2.4712, 4.280244, -0.0], [-2.4712, 5.706992, 2.00845], [-2.4712, 4.280244, 4.0169], [-2.4712, 5.706992, 6.02535], [-2.4712, 4.280244, 8.0338], [-2.4712, 5.706992, 10.04225], [-3.7068, 6.420366, -0.0], [-3.7068, 7.847114, 2.00845], [-3.7068, 6.420366, 4.0169], [-3.7068, 7.847114, 6.02535], [-3.7068, 6.420366, 8.0338], [-3.7068, 7.847114, 10.04225], [2.4712, 0.0, -0.0], [2.4712, 1.426748, 2.00845], [2.4712, 0.0, 4.0169], [2.4712, 1.426748, 6.02535], [2.4712, 0.0, 8.0338], [2.4712, 1.426748, 10.04225], [1.2356, 2.140122, -0.0], [1.2356, 3.56687, 2.00845], [1.2356, 2.140122, 4.0169], [1.2356, 3.56687, 6.02535], [1.2356, 2.140122, 8.0338], [1.2356, 3.56687, 10.04225], [-0.0, 4.280244, -0.0], [-0.0, 5.706992, 2.00845], [-0.0, 4.280244, 4.0169], [-0.0, 5.706992, 6.02535], [-0.0, 4.280244, 8.0338], [-0.0, 5.706992, 10.04225], [-1.2356, 6.420366, -0.0], [-1.2356, 7.847114, 2.00845], [-1.2356, 6.420366, 4.0169], [-1.2356, 7.847114, 6.02535], [-1.2356, 6.420366, 8.0338], [-1.2356, 7.847114, 10.04225], [4.9424, 0.0, -0.0], [4.9424, 1.426748, 2.00845], [4.9424, 0.0, 4.0169], [4.9424, 1.426748, 6.02535], [4.9424, 0.0, 8.0338], [4.9424, 1.426748, 10.04225], [3.7068, 2.140122, -0.0], [3.7068, 3.56687, 2.00845], [3.7068, 2.140122, 4.0169], [3.7068, 3.56687, 6.02535], [3.7068, 2.140122, 8.0338], [3.7068, 3.56687, 10.04225], [2.4712, 4.280244, -0.0], [2.4712, 5.706992, 2.00845], [2.4712, 4.280244, 4.0169], [2.4712, 5.706992, 6.02535], [2.4712, 4.280244, 8.0338], [2.4712, 5.706992, 10.04225], [1.2356, 6.420366, -0.0], [1.2356, 7.847114, 2.00845], [1.2356, 6.420366, 4.0169], [1.2356, 7.847114, 6.02535], [1.2356, 6.420366, 8.0338], [1.2356, 7.847114, 10.04225], [7.4136, 0.0, -0.0], [7.4136, 1.426748, 2.00845], [7.4136, 0.0, 4.0169], [7.4136, 1.426748, 6.02535], [7.4136, 0.0, 8.0338], [7.4136, 1.426748, 10.04225], [6.178, 2.140122, -0.0], [6.178, 3.56687, 2.00845], [6.178, 2.140122, 4.0169], [6.178, 3.56687, 6.02535], [6.178, 2.140122, 8.0338], [6.178, 3.56687, 10.04225], [4.9424, 4.280244, -0.0], [4.9424, 5.706992, 2.00845], [4.9424, 4.280244, 4.0169], [4.9424, 5.706992, 6.02535], [4.9424, 4.280244, 8.0338], [4.9424, 5.706992, 10.04225], [3.7068, 6.420366, -0.0], [3.7068, 7.847114, 2.00845], [3.7068, 6.420366, 4.0169], [3.7068, 7.847114, 6.02535], [3.7068, 6.420366, 8.0338], [3.7068, 7.847114, 10.04225]]}}, {"cell": "grain with one Mo", "site": "in place of one Co, 12 neighbours at 2.52 Å and the next at 3.47, -0.5 µB", "energy_from_the_grain_eV": 0.0, "dft_version": "0.2.0", "k_mesh": [7, 7, 5], "energy_eV": -492461.1638342564, "stress_GPa": [[-1.1628, -0.0, -0.0], [-0.0, -1.1628, -0.0], [-0.0, -0.0, -1.2591]], "total_site_moment_bohr_magnetons": 176.58, "start_made_by": "relaxation in the learned potential PET-OMat", "start_angstrom": {"symbols": ["Mo", "Co", "Co", "Co", "Co", "Co", "Co", "Co", "Co", "Co", "Co", "Co", "Co", "Co", "Co", "Co", "Co", "Co", "Co", "Co", "Co", "Co", "Co", "Co", "Co", "Co", "Co", "Co", "Co", "Co", "Co", "Co", "Co", "Co", "Co", "Co", "Co", "Co", "Co", "Co", "Co", "Co", "Co", "Co", "Co", "Co", "Co", "Co", "Co", "Co", "Co", "Co", "Co", "Co", "Co", "Co", "Co", "Co", "Co", "Co", "Co", "Co", "Co", "Co", "Co", "Co", "Co", "Co", "Co", "Co", "Co", "Co", "Co", "Co", "Co", "Co", "Co", "Co", "Co", "Co", "Co", "Co", "Co", "Co", "Co", "Co", "Co", "Co", "Co", "Co", "Co", "Co", "Co", "Co", "Co", "Co"], "cell": [[9.8848, 0.0, 0.0], [-4.9424, 8.560488, 0.0], [0.0, 0.0, 12.0507]], "positions": [[0.000944, 0.003896, 0.004883], [0.000944, 1.458198, 2.047038], [0.000944, 0.003896, 4.016668], [0.000944, 1.429859, 6.030233], [0.000944, 0.003896, 8.043798], [0.000944, 1.458198, 10.013428], [-1.252293, 2.179555, 0.004883], [-1.235532, 3.57528, 2.019588], [-1.24036, 2.145497, 4.031233], [-1.23443, 3.572491, 6.030233], [-1.24036, 2.145497, 8.029234], [-1.235532, 3.57528, 10.040879], [-2.46744, 4.285766, 0.004883], [-2.466785, 5.707872, 2.019588], [-2.471392, 4.283485, 4.023685], [-2.468649, 5.710222, 6.030233], [-2.471392, 4.283485, 8.036781], [-2.466785, 5.707872, 10.040879], [-3.683899, 6.39122, 0.004883], [-3.681994, 7.837234, 2.047038], [-3.707427, 6.418583, 4.031233], [-3.706536, 7.851403, 6.030233], [-3.707427, 6.418583, 8.029234], [-3.681994, 7.837234, 10.013428], [2.511738, 0.001403, 0.004883], [2.462932, 1.425326, 2.003112], [2.476277, 0.008097, 4.031233], [2.47514, 1.432374, 6.030233], [2.476277, 0.008097, 8.029234], [2.462932, 1.425326, 10.057355], [1.254182, 2.179555, 0.004883], [1.237421, 3.57528, 2.019588], [1.242248, 2.145497, 4.031233], [1.236318, 3.572491, 6.030233], [1.242248, 2.145497, 8.029234], [1.237421, 3.57528, 10.040879], [0.000944, 4.285642, 0.004883], [0.000944, 5.710888, 2.014335], [0.000944, 4.284342, 4.023811], [0.000944, 5.710888, 6.030233], [0.000944, 4.284342, 8.036655], [0.000944, 5.710888, 10.046131], [-1.233355, 6.423512, 0.004883], [-1.230309, 7.849513, 2.019588], [-1.234481, 6.424162, 4.023811], [-1.233275, 7.849952, 6.030233], [-1.234481, 6.424162, 8.036655], [-1.230309, 7.849513, 10.040879], [4.943344, 0.000645, 0.004883], [4.943344, 1.429237, 2.011653], [4.943344, 0.005208, 4.023685], [4.943344, 1.431998, 6.030233], [4.943344, 0.005208, 8.036781], [4.943344, 1.429237, 10.048813], [3.710333, 2.145513, 0.004883], [3.706525, 3.57147, 2.011653], [3.708119, 2.144235, 4.017107], [3.708916, 3.57009, 6.030233], [3.708119, 2.144235, 8.043359], [3.706525, 3.57147, 10.048813], [2.469328, 4.285766, 0.004883], [2.468673, 5.707872, 2.019588], [2.47328, 4.283485, 4.023685], [2.470537, 5.710222, 6.030233], [2.47328, 4.283485, 8.036781], [2.468673, 5.707872, 10.040879], [1.235244, 6.423512, 0.004883], [1.232197, 7.849513, 2.019588], [1.236369, 6.424162, 4.023811], [1.235163, 7.849952, 6.030233], [1.236369, 6.424162, 8.036655], [1.232197, 7.849513, 10.040879], [7.37495, 0.001403, 0.004883], [7.423756, 1.425326, 2.003112], [7.410411, 0.008097, 4.031233], [7.411549, 1.432374, 6.030233], [7.410411, 0.008097, 8.029234], [7.423756, 1.425326, 10.057355], [6.176355, 2.145513, 0.004883], [6.180163, 3.57147, 2.011653], [6.178569, 2.144235, 4.017107], [6.177772, 3.57009, 6.030233], [6.178569, 2.144235, 8.043359], [6.180163, 3.57147, 10.048813], [4.943344, 4.281151, 0.004883], [4.943344, 5.721525, 2.003112], [4.943344, 4.283708, 4.017107], [4.943344, 5.707429, 6.030233], [4.943344, 4.283708, 8.043359], [4.943344, 5.721525, 10.057355], [3.685787, 6.39122, 0.004883], [3.683882, 7.837234, 2.047038], [3.709315, 6.418583, 4.031233], [3.708425, 7.851403, 6.030233], [3.709315, 6.418583, 8.029234], [3.683882, 7.837234, 10.013428]]}, "relaxed_by_dft_angstrom": {"symbols": ["Mo", "Co", "Co", "Co", "Co", "Co", "Co", "Co", "Co", "Co", "Co", "Co", "Co", "Co", "Co", "Co", "Co", "Co", "Co", "Co", "Co", "Co", "Co", "Co", "Co", "Co", "Co", "Co", "Co", "Co", "Co", "Co", "Co", "Co", "Co", "Co", "Co", "Co", "Co", "Co", "Co", "Co", "Co", "Co", "Co", "Co", "Co", "Co", "Co", "Co", "Co", "Co", "Co", "Co", "Co", "Co", "Co", "Co", "Co", "Co", "Co", "Co", "Co", "Co", "Co", "Co", "Co", "Co", "Co", "Co", "Co", "Co", "Co", "Co", "Co", "Co", "Co", "Co", "Co", "Co", "Co", "Co", "Co", "Co", "Co", "Co", "Co", "Co", "Co", "Co", "Co", "Co", "Co", "Co", "Co", "Co"], "cell": [[9.8848, 0.0, 0.0], [-4.9424, 8.560488, 0.0], [0.0, 0.0, 12.0507]], "positions": [[0.000944, 0.003896, 0.004883], [0.000944, 1.462266, 2.060208], [0.000944, 0.003896, 4.011294], [0.000944, 1.432278, 6.030233], [0.000944, 0.003896, 8.049173], [0.000944, 1.462266, 10.000258], [-1.254563, 2.193287, 0.004883], [-1.236979, 3.578454, 2.019257], [-1.242542, 2.147214, 4.036331], [-1.232697, 3.57345, 6.030233], [-1.242542, 2.147214, 8.024135], [-1.236979, 3.578454, 10.04121], [-2.467975, 4.285457, 0.004883], [-2.464759, 5.705033, 2.019257], [-2.471673, 4.283322, 4.028635], [-2.466952, 5.711243, 6.030233], [-2.471673, 4.283322, 8.031832], [-2.464759, 5.705033, 10.04121], [-3.673141, 6.382388, 0.004883], [-3.678471, 7.8352, 2.060208], [-3.707032, 6.415835, 4.036331], [-3.704441, 7.850194, 6.030233], [-3.707032, 6.415835, 8.024135], [-3.678471, 7.8352, 10.000258], [2.524766, -0.003498, 0.004883], [2.459316, 1.423238, 1.995895], [2.478854, 0.009128, 4.036331], [2.475894, 1.432809, 6.030233], [2.478854, 0.009128, 8.024135], [2.459316, 1.423238, 10.064571], [1.256451, 2.193287, 0.004883], [1.238867, 3.578454, 2.019257], [1.24443, 2.147214, 4.036331], [1.234585, 3.57345, 6.030233], [1.24443, 2.147214, 8.024135], [1.238867, 3.578454, 10.04121], [0.000944, 4.294452, 0.004883], [0.000944, 5.710888, 2.022627], [0.000944, 4.282289, 4.025059], [0.000944, 5.710888, 6.030233], [0.000944, 4.282289, 8.035408], [0.000944, 5.710888, 10.03784], [-1.225726, 6.419107, 0.004883], [-1.226837, 7.849178, 2.019257], [-1.236259, 6.425188, 4.025059], [-1.233311, 7.847972, 6.030233], [-1.236259, 6.425188, 8.035408], [-1.226837, 7.849178, 10.04121], [4.943344, 0.001263, 0.004883], [4.943344, 1.42967, 2.015651], [4.943344, 0.005533, 4.028635], [4.943344, 1.432587, 6.030233], [4.943344, 0.005533, 8.031832], [4.943344, 1.42967, 10.044816], [3.713859, 2.147549, 0.004883], [3.706901, 3.571253, 2.015651], [3.709156, 2.144834, 4.013525], [3.709426, 3.569795, 6.030233], [3.709156, 2.144834, 8.046941], [3.706901, 3.571253, 10.044816], [2.469864, 4.285457, 0.004883], [2.466647, 5.705033, 2.019257], [2.473561, 4.283322, 4.028635], [2.46884, 5.711243, 6.030233], [2.473561, 4.283322, 8.031832], [2.466647, 5.705033, 10.04121], [1.227614, 6.419107, 0.004883], [1.228725, 7.849178, 2.019257], [1.238147, 6.425188, 4.025059], [1.235199, 7.847972, 6.030233], [1.238147, 6.425188, 8.035408], [1.228725, 7.849178, 10.04121], [7.361922, -0.003498, 0.004883], [7.427372, 1.423238, 1.995895], [7.407834, 0.009128, 4.036331], [7.410794, 1.432809, 6.030233], [7.407834, 0.009128, 8.024135], [7.427372, 1.423238, 10.064571], [6.17283, 2.147549, 0.004883], [6.179788, 3.571253, 2.015651], [6.177532, 2.144834, 4.013525], [6.177262, 3.569795, 6.030233], [6.177532, 2.144834, 8.046941], [6.179788, 3.571253, 10.044816], [4.943344, 4.27708, 0.004883], [4.943344, 5.725701, 1.995895], [4.943344, 4.28251, 4.013525], [4.943344, 5.706558, 6.030233], [4.943344, 4.28251, 8.046941], [4.943344, 5.725701, 10.064571], [3.675029, 6.382388, 0.004883], [3.680359, 7.8352, 2.060208], [3.70892, 6.415835, 4.036331], [3.706329, 7.850194, 6.030233], [3.70892, 6.415835, 8.024135], [3.680359, 7.8352, 10.000258]]}}, {"cell": "clean (11-22) twin boundary", "dft_version": "0.2.0", "k_mesh": [5, 5, 2], "energy_eV": -410519.5424346271, "stress_GPa": [[1.3604, -0.0, -0.0], [-0.0, 0.4799, -0.1752], [-0.0, -0.1752, 0.0908]], "total_site_moment_bohr_magnetons": 152.52, "start_made_by": "relaxation in the learned potential PET-OMat", "start_angstrom": {"symbols": ["Co", "Co", "Co", "Co", "Co", "Co", "Co", "Co", "Co", "Co", "Co", "Co", "Co", "Co", "Co", "Co", "Co", "Co", "Co", "Co", "Co", "Co", "Co", "Co", "Co", "Co", "Co", "Co", "Co", "Co", "Co", "Co", "Co", "Co", "Co", "Co", "Co", "Co", "Co", "Co", "Co", "Co", "Co", "Co", "Co", "Co", "Co", "Co", "Co", "Co", "Co", "Co", "Co", "Co", "Co", "Co", "Co", "Co", "Co", "Co", "Co", "Co", "Co", "Co", "Co", "Co", "Co", "Co", "Co", "Co", "Co", "Co", "Co", "Co", "Co", "Co", "Co", "Co", "Co", "Co"], "cell": [[4.280244, 4.716176, -0.0], [-4.280244, 4.716176, -0.0], [0.0, 0.786029, 21.322806]], "positions": [[0.723944, 2.575243, 16.57412], [1.429356, 4.933331, 16.57412], [-1.423323, 6.639956, 17.659697], [-0.703622, 8.998044, 17.659697], [-3.556902, 5.983425, 18.693677], [1.429957, 3.625337, 18.693677], [2.86173, 5.321001, 19.757704], [-0.70843, 7.679089, 19.757704], [0.722395, 4.665199, 20.803039], [-2.849339, 7.023287, 20.803039], [2.862517, 3.218918, 0.538792], [-0.709217, 5.577006, 0.538792], [0.721608, 2.563116, 1.584127], [-2.848552, 4.921204, 1.584127], [-1.41678, 6.616868, 2.648154], [3.570079, 4.25878, 2.648154], [0.716799, 1.244161, 3.682134], [1.4365, 3.602249, 3.682134], [-1.416178, 5.308874, 4.767712], [-0.710766, 7.666962, 4.767712], [3.580911, 5.60091, 15.579038], [-1.427612, 7.958998, 15.579038], [0.703545, 3.863299, 14.423604], [-2.830489, 6.221387, 14.423604], [-1.425213, 7.945922, 13.262714], [-0.701731, 5.587834, 13.262714], [0.724181, 2.568097, 12.275909], [1.429119, 4.926185, 12.275909], [-1.421159, 6.626844, 11.177672], [-0.705785, 8.984932, 11.177672], [0.718963, 1.257273, 10.164159], [1.434337, 3.615361, 10.164159], [-1.415941, 5.31602, 9.065922], [-0.711003, 7.674108, 9.065922], [0.714909, 4.65437, 8.079118], [1.438391, 2.296283, 8.079118], [2.843667, 4.020818, 6.918227], [-0.690367, 6.378906, 6.918227], [1.440789, 2.283207, 5.762793], [-3.567734, 4.641295, 5.762793], [0.723944, 7.291419, 16.57412], [-2.850888, 4.933331, 16.57412], [2.856921, 6.639956, 17.659697], [-0.703622, 4.281868, 17.659697], [0.723342, 5.983425, 18.693677], [1.429957, 8.341513, 18.693677], [-1.418514, 5.321001, 19.757704], [-0.70843, 2.962913, 19.757704], [0.722395, 9.381375, 20.803039], [1.430905, 7.023287, 20.803039], [-1.417727, 3.218918, 0.538792], [-0.709217, 0.86083, 0.538792], [0.721608, 7.279292, 1.584127], [1.431692, 4.921204, 1.584127], [-1.41678, 1.900692, 2.648154], [-0.710165, 4.25878, 2.648154], [0.716799, 5.960337, 3.682134], [-2.843743, 3.602249, 3.682134], [2.864065, 5.308874, 4.767712], [-0.710766, 2.950786, 4.767712], [-0.699333, 5.60091, 15.579038], [-1.427612, 3.242822, 15.579038], [0.703545, 8.579475, 14.423604], [1.449755, 6.221387, 14.423604], [-1.425213, 3.229747, 13.262714], [3.578513, 5.587834, 13.262714], [0.724181, 7.284273, 12.275909], [-2.851125, 4.926185, 12.275909], [2.859085, 6.626844, 11.177672], [-0.705785, 4.268756, 11.177672], [0.718963, 5.973449, 10.164159], [-2.845907, 3.615361, 10.164159], [2.864303, 5.31602, 9.065922], [-0.711003, 2.957932, 9.065922], [-3.565335, 4.65437, 8.079118], [1.438391, 7.012458, 8.079118], [-1.436577, 4.020818, 6.918227], [-0.690367, 1.66273, 6.918227], [1.440789, 6.999383, 5.762793], [0.71251, 4.641295, 5.762793]]}, "relaxed_by_dft_angstrom": {"symbols": ["Co", "Co", "Co", "Co", "Co", "Co", "Co", "Co", "Co", "Co", "Co", "Co", "Co", "Co", "Co", "Co", "Co", "Co", "Co", "Co", "Co", "Co", "Co", "Co", "Co", "Co", "Co", "Co", "Co", "Co", "Co", "Co", "Co", "Co", "Co", "Co", "Co", "Co", "Co", "Co", "Co", "Co", "Co", "Co", "Co", "Co", "Co", "Co", "Co", "Co", "Co", "Co", "Co", "Co", "Co", "Co", "Co", "Co", "Co", "Co", "Co", "Co", "Co", "Co", "Co", "Co", "Co", "Co", "Co", "Co", "Co", "Co", "Co", "Co", "Co", "Co", "Co", "Co", "Co", "Co"], "cell": [[4.280244, 4.716176, 0.0], [-4.280244, 4.716176, 0.0], [0.0, 0.786029, 21.322806]], "positions": [[0.732962, 2.529974, 16.562484], [1.420337, 4.888062, 16.562484], [-1.426936, 6.599823, 17.658093], [-0.700009, 8.957911, 17.658093], [-3.56011, 5.962594, 18.68955], [1.433165, 3.604506, 18.68955], [2.861705, 5.31477, 19.758347], [-0.708406, 7.672858, 19.758347], [0.724321, 4.660887, 20.80102], [-2.851266, 7.018975, 20.80102], [2.864443, 3.22323, 0.540811], [-0.711144, 5.581318, 0.540811], [0.721583, 2.569347, 1.583484], [-2.848528, 4.927435, 1.583484], [-1.419988, 6.637699, 2.652281], [3.573287, 4.279611, 2.652281], [0.713186, 1.284294, 3.683738], [1.440113, 3.642382, 3.683738], [-1.40716, 5.354143, 4.779347], [-0.719785, 7.712231, 4.779347], [3.563577, 5.572901, 15.574572], [-1.410278, 7.930989, 15.574572], [0.697778, 3.814383, 14.421093], [-2.824722, 6.172471, 14.421093], [-1.410593, 7.943969, 13.262418], [-0.716351, 5.585881, 13.262418], [0.733114, 2.537089, 12.284213], [1.420186, 4.895177, 12.284213], [-1.429402, 6.611504, 11.176826], [-0.697543, 8.969592, 11.176826], [0.71072, 1.272613, 10.165005], [1.442579, 3.630701, 10.165005], [-1.407008, 5.347028, 9.057618], [-0.719936, 7.705116, 9.057618], [0.729529, 4.656324, 8.079413], [1.423771, 2.298236, 8.079413], [2.8379, 4.069734, 6.920738], [-0.6846, 6.427822, 6.920738], [1.423455, 2.311216, 5.76726], [-3.5504, 4.669304, 5.76726], [0.732962, 7.24615, 16.562484], [-2.859907, 4.888062, 16.562484], [2.853308, 6.599823, 17.658093], [-0.700009, 4.241735, 17.658093], [0.720134, 5.962594, 18.68955], [1.433165, 8.320682, 18.68955], [-1.418539, 5.31477, 19.758347], [-0.708406, 2.956682, 19.758347], [0.724321, 9.377063, 20.80102], [1.428978, 7.018975, 20.80102], [-1.415801, 3.22323, 0.540811], [-0.711144, 0.865142, 0.540811], [0.721583, 7.285523, 1.583484], [1.431716, 4.927435, 1.583484], [-1.419988, 1.921523, 2.652281], [-0.706957, 4.279611, 2.652281], [0.713186, 6.00047, 3.683738], [-2.840131, 3.642382, 3.683738], [2.873084, 5.354143, 4.779347], [-0.719785, 2.996055, 4.779347], [-0.716667, 5.572901, 15.574572], [-1.410278, 3.214813, 15.574572], [0.697778, 8.530559, 14.421093], [1.455522, 6.172471, 14.421093], [-1.410593, 3.227793, 13.262418], [3.563893, 5.585881, 13.262418], [0.733114, 7.253265, 12.284213], [-2.860058, 4.895177, 12.284213], [2.850842, 6.611504, 11.176826], [-0.697543, 4.253416, 11.176826], [0.71072, 5.988789, 10.165005], [-2.837665, 3.630701, 10.165005], [2.873236, 5.347028, 9.057618], [-0.719936, 2.98894, 9.057618], [-3.550715, 4.656324, 8.079413], [1.423771, 7.014412, 8.079413], [-1.442344, 4.069734, 6.920738], [-0.6846, 1.711646, 6.920738], [1.423455, 7.027392, 5.76726], [0.729844, 4.669304, 5.76726]]}}, {"cell": "(11-22) twin boundary with one Mo", "site": "in place of one Co, 0.0 Å from site 3, with like sites only 2.48 Å apart, 12 neighbours at 2.52–2.61 Å and the next at 3.40, -0.4 µB", "energy_from_the_grain_eV": -0.184, "dft_version": "0.2.0", "k_mesh": [5, 5, 2], "energy_eV": -410354.6404314366, "stress_GPa": [[0.0659, -0.344, -0.0097], [-0.344, -0.6034, -0.0265], [-0.0097, -0.0265, -0.9452]], "total_site_moment_bohr_magnetons": 148.58, "start_made_by": "relaxation in the learned potential PET-OMat", "start_angstrom": {"symbols": ["Co", "Co", "Co", "Co", "Co", "Co", "Co", "Co", "Co", "Co", "Co", "Co", "Co", "Co", "Co", "Co", "Co", "Co", "Co", "Co", "Co", "Co", "Co", "Co", "Co", "Co", "Co", "Co", "Co", "Co", "Co", "Co", "Co", "Co", "Co", "Co", "Co", "Co", "Co", "Co", "Co", "Co", "Co", "Co", "Co", "Co", "Co", "Co", "Co", "Co", "Co", "Co", "Co", "Co", "Co", "Co", "Co", "Co", "Co", "Co", "Co", "Co", "Co", "Mo", "Co", "Co", "Co", "Co", "Co", "Co", "Co", "Co", "Co", "Co", "Co", "Co", "Co", "Co", "Co", "Co"], "cell": [[4.280244, 4.716176, 0.0], [-4.280244, 4.716176, 0.0], [0.0, 0.786029, 21.322806]], "positions": [[0.751047, 2.527475, 16.583078], [1.419484, 4.870971, 16.606541], [-1.421587, 6.602637, 17.675311], [-0.701409, 8.962899, 17.677745], [-3.559618, 5.962102, 18.706346], [1.436281, 3.598826, 18.715051], [2.862397, 5.316133, 19.772011], [-0.703392, 7.674754, 19.774054], [0.724174, 4.660373, 20.81572], [-2.848954, 7.018492, 20.816018], [2.865227, 3.224455, 0.551074], [-0.709225, 5.582321, 0.552087], [0.722451, 2.569549, 1.593141], [-2.846094, 4.927494, 1.593604], [-1.419241, 6.638138, 2.659609], [3.5752, 4.280266, 2.65883], [0.713772, 1.284212, 3.689298], [1.442641, 3.642794, 3.687947], [-1.406111, 5.3549, 4.78275], [-0.717578, 7.713644, 4.78206], [3.606848, 5.568673, 15.599342], [-1.398746, 7.948423, 15.578196], [0.660695, 3.765755, 14.426253], [-2.807832, 6.169125, 14.425558], [-1.398091, 7.96775, 13.269436], [-0.746615, 5.590808, 13.250618], [0.752161, 2.540014, 12.274336], [1.421115, 4.88225, 12.249964], [-1.423852, 6.620137, 11.169482], [-0.697949, 8.979589, 11.166875], [0.711826, 1.277291, 10.159675], [1.446221, 3.629895, 10.147971], [-1.403781, 5.355034, 9.053889], [-0.714375, 7.712239, 9.052202], [0.72974, 4.660282, 8.074831], [1.426431, 2.30037, 8.074792], [2.838411, 4.073325, 6.921116], [-0.682112, 6.430942, 6.918843], [1.425782, 2.31169, 5.766587], [-3.549005, 4.668126, 5.768129], [0.721159, 7.256352, 16.600567], [-2.849133, 4.876593, 16.588532], [2.852107, 6.600268, 17.654733], [-0.692169, 4.24481, 17.684049], [0.724859, 5.96423, 18.709311], [1.438694, 8.321991, 18.713033], [-1.416581, 5.317759, 19.772774], [-0.70796, 2.954288, 19.771095], [0.725608, 9.378014, 20.815159], [1.431356, 7.018676, 20.816044], [-1.414926, 3.223267, 0.551491], [-0.708639, 0.866144, 0.551798], [0.722122, 7.285949, 1.592925], [1.434004, 4.927891, 1.592438], [-1.419278, 1.92172, 2.659499], [-0.704868, 4.280155, 2.658913], [0.713689, 6.000237, 3.68834], [-2.837809, 3.643065, 3.687937], [2.874701, 5.354366, 4.782718], [-0.717702, 2.997772, 4.781793], [-0.747993, 5.571413, 15.595252], [-1.383318, 3.231177, 15.602505], [0.720146, 8.564723, 14.426197], [1.477533, 6.151397, 14.42634], [-1.383963, 3.25077, 13.24394], [3.608822, 5.588105, 13.246135], [0.721375, 7.268212, 12.255464], [-2.848534, 4.88794, 12.268021], [2.850032, 6.617624, 11.190773], [-0.688295, 4.261711, 11.160403], [0.716972, 5.995717, 10.155038], [-2.83111, 3.636644, 10.150361], [2.874524, 5.353644, 9.054698], [-0.719322, 2.99131, 9.054618], [-3.548963, 4.663204, 8.076079], [1.425235, 7.018509, 8.072782], [-1.441474, 4.072243, 6.920695], [-0.681503, 1.714605, 6.919295], [1.426411, 7.02661, 5.765504], [0.730894, 4.669027, 5.767393]]}, "relaxed_by_dft_angstrom": {"symbols": ["Co", "Co", "Co", "Co", "Co", "Co", "Co", "Co", "Co", "Co", "Co", "Co", "Co", "Co", "Co", "Co", "Co", "Co", "Co", "Co", "Co", "Co", "Co", "Co", "Co", "Co", "Co", "Co", "Co", "Co", "Co", "Co", "Co", "Co", "Co", "Co", "Co", "Co", "Co", "Co", "Co", "Co", "Co", "Co", "Co", "Co", "Co", "Co", "Co", "Co", "Co", "Co", "Co", "Co", "Co", "Co", "Co", "Co", "Co", "Co", "Co", "Co", "Co", "Mo", "Co", "Co", "Co", "Co", "Co", "Co", "Co", "Co", "Co", "Co", "Co", "Co", "Co", "Co", "Co", "Co"], "cell": [[4.280244, 4.716176, 0.0], [-4.280244, 4.716176, 0.0], [0.0, 0.786029, 21.322806]], "positions": [[0.757832, 2.523542, 16.589468], [1.418182, 4.863298, 16.624277], [-1.418662, 6.588358, 17.679358], [-0.702404, 8.954573, 17.690572], [-3.557882, 5.959204, 18.709711], [1.438907, 3.596581, 18.72599], [2.861963, 5.314501, 19.781265], [-0.704517, 7.668092, 19.780134], [0.722017, 4.656104, 20.817512], [-2.848093, 7.011877, 20.821666], [2.862089, 3.224469, 0.555494], [-0.708647, 5.584489, 0.557931], [0.720405, 2.572219, 1.59355], [-2.84587, 4.930526, 1.593267], [-1.423399, 6.640164, 2.660305], [3.576343, 4.281451, 2.659036], [0.711304, 1.292265, 3.689168], [1.442139, 3.652106, 3.68911], [-1.40734, 5.362836, 4.781808], [-0.718857, 7.722217, 4.781114], [3.625638, 5.561065, 15.610406], [-1.389854, 7.954506, 15.585344], [0.658451, 3.75174, 14.428797], [-2.805419, 6.173159, 14.428344], [-1.392979, 7.990042, 13.26234], [-0.756015, 5.594635, 13.24358], [0.758968, 2.54379, 12.269583], [1.415722, 4.884367, 12.233549], [-1.422344, 6.608811, 11.164059], [-0.699422, 8.974458, 11.154235], [0.712969, 1.279522, 10.15641], [1.448446, 3.632765, 10.136619], [-1.403137, 5.3522, 9.041569], [-0.720124, 7.708472, 9.04312], [0.728259, 4.650962, 8.074792], [1.424747, 2.288651, 8.069915], [2.83563, 4.08168, 6.913856], [-0.682193, 6.440878, 6.912411], [1.424356, 2.32132, 5.761252], [-3.551565, 4.677869, 5.76519], [0.721886, 7.261865, 16.615294], [-2.847454, 4.864292, 16.591654], [2.850955, 6.589119, 17.658006], [-0.692196, 4.231883, 17.694293], [0.722445, 5.96122, 18.717699], [1.441896, 8.318063, 18.723322], [-1.417257, 5.31281, 19.781947], [-0.705022, 2.944438, 19.776766], [0.721801, 9.374658, 20.818744], [1.431743, 7.016967, 20.822492], [-1.417666, 3.223641, 0.554094], [-0.708676, 0.866992, 0.558371], [0.718895, 7.28939, 1.594345], [1.433733, 4.929469, 1.593738], [-1.423583, 1.923667, 2.65887], [-0.703557, 4.280332, 2.658702], [0.71071, 6.008464, 3.688359], [-2.838004, 3.652505, 3.688249], [2.873531, 5.363789, 4.780942], [-0.718282, 3.006592, 4.781799], [-0.755908, 5.561014, 15.6012], [-1.381572, 3.22354, 15.607959], [0.730979, 8.591973, 14.427051], [1.471474, 6.141103, 14.429187], [-1.382287, 3.253491, 13.24246], [3.627351, 5.591292, 13.236698], [0.720951, 7.28078, 12.245522], [-2.848053, 4.881901, 12.267722], [2.847087, 6.608173, 11.188009], [-0.688991, 4.250033, 11.152092], [0.712415, 5.998075, 10.146361], [-2.829609, 3.636556, 10.142593], [2.875028, 5.354703, 9.043321], [-0.718277, 2.984697, 9.047369], [-3.552436, 4.653669, 8.076418], [1.424291, 7.01141, 8.067667], [-1.444172, 4.080732, 6.915139], [-0.682547, 1.722291, 6.912916], [1.425421, 7.037265, 5.757342], [0.730353, 4.679671, 5.764196]]}}, {"cell": "(11-22) twin boundary with one Mo", "site": "in place of one Co, 0.1 Å from site 1, with like sites only 2.31 Å apart, 11 neighbours at 2.37–2.60 Å and the next at 3.23, -0.4 µB", "energy_from_the_grain_eV": -0.046, "dft_version": "0.2.0", "k_mesh": [5, 5, 2], "energy_eV": -410354.4990791467, "stress_GPa": [[0.1695, 0.0235, 0.1192], [0.0235, -0.553, -0.1645], [0.1192, -0.1645, -1.0868]], "total_site_moment_bohr_magnetons": 148.29, "start_made_by": "relaxation in the learned potential PET-OMat", "start_angstrom": {"symbols": ["Co", "Co", "Co", "Co", "Co", "Co", "Co", "Co", "Co", "Co", "Co", "Co", "Co", "Co", "Co", "Co", "Co", "Co", "Co", "Co", "Co", "Co", "Co", "Co", "Co", "Co", "Co", "Co", "Co", "Co", "Co", "Co", "Co", "Co", "Co", "Co", "Co", "Co", "Co", "Co", "Co", "Co", "Co", "Co", "Co", "Co", "Co", "Co", "Co", "Co", "Co", "Co", "Co", "Co", "Co", "Co", "Co", "Co", "Co", "Co", "Co", "Co", "Co", "Co", "Co", "Co", "Co", "Co", "Co", "Co", "Co", "Co", "Co", "Co", "Co", "Co", "Co", "Co", "Co", "Mo"], "cell": [[4.280244, 4.716176, 0.0], [-4.280244, 4.716176, 0.0], [0.0, 0.786029, 21.322806]], "positions": [[0.737905, 2.530271, 16.568176], [1.426534, 4.889589, 16.566771], [-1.419592, 6.598429, 17.66243], [-0.691895, 8.957353, 17.660218], [-3.551164, 5.961195, 18.689831], [1.443307, 3.604113, 18.689069], [2.873064, 5.312153, 19.75793], [-0.696069, 7.670845, 19.756924], [0.738042, 4.659116, 20.797657], [-2.837031, 7.016625, 20.795387], [2.877978, 3.218778, 0.535851], [-0.693915, 5.577892, 0.535723], [0.735446, 2.564483, 1.570263], [-2.829303, 4.924291, 1.572909], [-1.398583, 6.628766, 2.642973], [3.590243, 4.271929, 2.642381], [0.731026, 1.288177, 3.665643], [1.466602, 3.627975, 3.659388], [-1.405247, 5.336949, 4.759295], [-0.717552, 7.696566, 4.7846], [3.5664, 5.573599, 15.582801], [-1.407242, 7.92917, 15.582192], [0.69723, 3.819055, 14.432483], [-2.824446, 6.176023, 14.429971], [-1.416123, 7.95441, 13.273477], [-0.719144, 5.594044, 13.2726], [0.723651, 2.544692, 12.303334], [1.414153, 4.904291, 12.300049], [-1.437727, 6.61961, 11.198451], [-0.703125, 8.983552, 11.190475], [0.696458, 1.289423, 10.175956], [1.440379, 3.62857, 10.202948], [-1.435184, 5.371118, 9.077193], [-0.729413, 7.714443, 9.082951], [0.689374, 4.655494, 8.192563], [1.39362, 2.348249, 8.07108], [2.893094, 4.045571, 6.946185], [-0.710057, 6.429884, 6.952321], [1.448539, 2.24073, 5.76233], [-3.550886, 4.662745, 5.762078], [0.737761, 7.246532, 16.568314], [-2.853577, 4.889103, 16.56656], [2.860427, 6.598685, 17.66304], [-0.69206, 4.241224, 17.659952], [0.728828, 5.960984, 18.690924], [1.443198, 8.32015, 18.689303], [-1.407293, 5.31175, 19.757912], [-0.695569, 2.955591, 19.756947], [0.736595, 9.375187, 20.796093], [1.444065, 7.01782, 20.795754], [-1.39987, 3.221948, 0.536471], [-0.695768, 0.861525, 0.536107], [0.738356, 7.28406, 1.571444], [1.448177, 4.924836, 1.575537], [-1.405481, 1.917546, 2.639911], [-0.683221, 4.277122, 2.655902], [0.731796, 6.011316, 3.6626], [-2.829523, 3.646834, 3.664362], [2.922384, 5.3601, 4.753665], [-0.710951, 2.984277, 4.765171], [-0.713468, 5.57318, 15.581609], [-1.407388, 3.212672, 15.582007], [0.697421, 8.536989, 14.431524], [1.454196, 6.178362, 14.429908], [-1.415753, 3.240305, 13.272581], [3.560193, 5.594736, 13.275643], [0.7267, 7.267789, 12.299909], [-2.865211, 4.904402, 12.2915], [2.840312, 6.622785, 11.194147], [-0.705322, 4.26184, 11.183974], [0.70343, 6.01273, 10.194795], [-2.852215, 3.641881, 10.167313], [2.855423, 5.354303, 9.068143], [-0.755925, 2.983101, 9.075109], [-3.558219, 4.689103, 8.090667], [1.387994, 7.000089, 8.058846], [-1.484793, 4.071979, 6.960459], [-0.703358, 1.719387, 6.910268], [1.446202, 7.072382, 5.736796], [0.785206, 4.667519, 5.848998]]}, "relaxed_by_dft_angstrom": {"symbols": ["Co", "Co", "Co", "Co", "Co", "Co", "Co", "Co", "Co", "Co", "Co", "Co", "Co", "Co", "Co", "Co", "Co", "Co", "Co", "Co", "Co", "Co", "Co", "Co", "Co", "Co", "Co", "Co", "Co", "Co", "Co", "Co", "Co", "Co", "Co", "Co", "Co", "Co", "Co", "Co", "Co", "Co", "Co", "Co", "Co", "Co", "Co", "Co", "Co", "Co", "Co", "Co", "Co", "Co", "Co", "Co", "Co", "Co", "Co", "Co", "Co", "Co", "Co", "Co", "Co", "Co", "Co", "Co", "Co", "Co", "Co", "Co", "Co", "Co", "Co", "Co", "Co", "Co", "Co", "Mo"], "cell": [[4.280244, 4.716176, 0.0], [-4.280244, 4.716176, 0.0], [0.0, 0.786029, 21.322806]], "positions": [[0.740705, 2.51975, 16.567765], [1.429333, 4.8793, 16.565134], [-1.420202, 6.590767, 17.660557], [-0.689248, 8.948101, 17.658383], [-3.553256, 5.958494, 18.688945], [1.446789, 3.602929, 18.687775], [2.871513, 5.308924, 19.753703], [-0.693865, 7.669368, 19.754027], [0.736374, 4.657889, 20.791499], [-2.835741, 7.015068, 20.789404], [2.875975, 3.22358, 0.530324], [-0.695886, 5.580923, 0.525949], [0.733638, 2.567591, 1.557268], [-2.832379, 4.929041, 1.564741], [-1.397087, 6.63373, 2.632409], [3.583862, 4.279286, 2.637189], [0.730204, 1.289265, 3.650287], [1.456721, 3.621106, 3.645269], [-1.413857, 5.324543, 4.739525], [-0.735499, 7.693721, 4.784954], [3.569667, 5.562998, 15.590223], [-1.403721, 7.917861, 15.584865], [0.698946, 3.80923, 14.439678], [-2.817242, 6.16662, 14.433719], [-1.414514, 7.972643, 13.273779], [-0.71511, 5.604277, 13.277443], [0.726336, 2.547271, 12.312511], [1.413953, 4.90898, 12.307141], [-1.433524, 6.616662, 11.213407], [-0.695712, 8.990762, 11.198513], [0.695616, 1.305614, 10.178247], [1.452189, 3.628365, 10.214767], [-1.440058, 5.38888, 9.085982], [-0.720143, 7.71172, 9.102832], [0.676722, 4.661345, 8.227789], [1.389784, 2.376555, 8.067608], [2.918424, 4.027157, 6.972603], [-0.724635, 6.422711, 6.948823], [1.442152, 2.209638, 5.752976], [-3.558139, 4.663149, 5.765658], [0.740218, 7.237229, 16.566528], [-2.851727, 4.879184, 16.565816], [2.859252, 6.592123, 17.661411], [-0.688202, 4.232178, 17.65827], [0.727493, 5.959554, 18.688179], [1.445639, 8.319045, 18.688794], [-1.408684, 5.308836, 19.75253], [-0.69377, 2.95468, 19.75472], [0.734301, 9.375928, 20.790337], [1.445019, 7.016415, 20.791182], [-1.404904, 3.226385, 0.529214], [-0.6963, 0.864397, 0.52839], [0.735124, 7.284692, 1.561765], [1.445356, 4.932137, 1.569399], [-1.40886, 1.927161, 2.628028], [-0.684788, 4.278402, 2.644812], [0.735782, 6.015504, 3.662049], [-2.838712, 3.648435, 3.657386], [2.931893, 5.365672, 4.746197], [-0.709768, 2.98015, 4.756513], [-0.710709, 5.561822, 15.588396], [-1.404658, 3.200907, 15.58511], [0.698991, 8.52943, 14.435391], [1.458284, 6.170781, 14.434227], [-1.413282, 3.259311, 13.273059], [3.563036, 5.60607, 13.282526], [0.73028, 7.275416, 12.311873], [-2.863185, 4.913378, 12.294021], [2.845055, 6.624742, 11.205293], [-0.697294, 4.265965, 11.183511], [0.712956, 6.025651, 10.20051], [-2.84928, 3.649586, 10.17433], [2.856603, 5.352944, 9.068962], [-0.764811, 2.985041, 9.075729], [-3.554243, 4.697589, 8.104889], [1.376518, 7.000598, 8.049921], [-1.492439, 4.072558, 6.963053], [-0.716262, 1.711086, 6.918842], [1.444345, 7.087343, 5.718086], [0.789695, 4.658156, 5.862101]]}}, {"cell": "(11-22) twin boundary with one Mo", "site": "in place of one Co, 0.0 Å from site 5, with like sites only 2.46 Å apart, 12 neighbours at 2.51–2.55 Å and the next at 3.42, -0.5 µB", "energy_from_the_grain_eV": -0.004, "dft_version": "0.2.0", "k_mesh": [5, 5, 2], "energy_eV": -410354.4570366557, "stress_GPa": [[0.0126, 0.021, -0.0431], [0.021, -0.7677, 0.0069], [-0.0431, 0.0069, -1.1163]], "total_site_moment_bohr_magnetons": 148.39, "start_made_by": "relaxation in the learned potential PET-OMat", "start_angstrom": {"symbols": ["Co", "Co", "Co", "Co", "Co", "Co", "Co", "Co", "Co", "Co", "Co", "Co", "Co", "Co", "Co", "Co", "Co", "Co", "Co", "Co", "Co", "Co", "Co", "Co", "Co", "Co", "Co", "Co", "Co", "Co", "Co", "Co", "Co", "Co", "Co", "Co", "Co", "Co", "Co", "Co", "Co", "Co", "Co", "Co", "Co", "Co", "Co", "Co", "Co", "Co", "Co", "Co", "Co", "Co", "Co", "Mo", "Co", "Co", "Co", "Co", "Co", "Co", "Co", "Co", "Co", "Co", "Co", "Co", "Co", "Co", "Co", "Co", "Co", "Co", "Co", "Co", "Co", "Co", "Co", "Co"], "cell": [[4.280244, 4.716176, 0.0], [-4.280244, 4.716176, 0.0], [0.0, 0.786029, 21.322806]], "positions": [[0.732948, 2.529692, 16.561319], [1.422024, 4.888115, 16.560006], [-1.427107, 6.599667, 17.653008], [-0.698021, 8.959096, 17.65188], [-3.558261, 5.958801, 18.683646], [1.434053, 3.607559, 18.683864], [2.861804, 5.314908, 19.752863], [-0.70668, 7.679213, 19.741851], [0.723095, 4.66032, 20.810924], [-2.843232, 7.016793, 20.783643], [2.881008, 3.228563, 0.532207], [-0.706644, 5.603521, 0.504394], [0.75794, 2.549358, 1.565149], [-2.873241, 4.928321, 1.56321], [-1.415337, 6.6746, 2.650414], [3.588076, 4.282289, 2.656154], [0.73052, 1.295327, 3.682582], [1.478248, 3.639149, 3.711245], [-1.417114, 5.37161, 4.828967], [-0.712822, 7.700073, 4.798709], [3.56462, 5.572624, 15.573009], [-1.410394, 7.929482, 15.575644], [0.697599, 3.815667, 14.423967], [-2.823587, 6.173736, 14.423721], [-1.410598, 7.948832, 13.267481], [-0.714239, 5.59206, 13.266888], [0.734118, 2.542493, 12.291234], [1.422973, 4.900207, 12.291645], [-1.428777, 6.616583, 11.185704], [-0.694718, 8.974105, 11.18816], [0.712414, 1.276307, 10.177415], [1.444239, 3.636334, 10.175346], [-1.40299, 5.349902, 9.07241], [-0.71765, 7.711123, 9.073784], [0.736185, 4.661998, 8.083501], [1.427237, 2.300193, 8.099719], [2.838164, 4.071319, 6.937252], [-0.677929, 6.432484, 6.946652], [1.418761, 2.321537, 5.793287], [-3.546227, 4.677964, 5.786757], [0.732861, 7.245117, 16.562081], [-2.858341, 4.887775, 16.559752], [2.853738, 6.597505, 17.653501], [-0.698503, 4.241885, 17.651332], [0.719955, 5.960323, 18.685811], [1.437535, 8.318765, 18.682138], [-1.415017, 5.313019, 19.746806], [-0.700469, 2.953162, 19.740593], [0.726297, 9.373986, 20.790506], [1.427606, 7.01398, 20.788085], [-1.423843, 3.209037, 0.501369], [-0.702791, 0.880161, 0.530583], [0.739055, 7.277646, 1.592598], [1.469166, 4.934013, 1.562478], [-1.417051, 1.886509, 2.661613], [-0.700834, 4.280215, 2.659079], [0.748402, 6.021805, 3.710668], [-2.86926, 3.642766, 3.714743], [2.88788, 5.349232, 4.7989], [-0.718252, 2.973652, 4.826666], [-0.715736, 5.572273, 15.57414], [-1.410807, 3.212593, 15.575261], [0.697687, 8.531924, 14.423805], [1.456181, 6.173771, 14.423831], [-1.410851, 3.232492, 13.267181], [3.566141, 5.592779, 13.266271], [0.733596, 7.257632, 12.291467], [-2.857543, 4.900178, 12.292817], [2.851728, 6.616326, 11.185714], [-0.694634, 4.25839, 11.188022], [0.712093, 5.991676, 10.175428], [-2.83452, 3.635641, 10.1792], [2.875354, 5.350021, 9.074093], [-0.714478, 2.995903, 9.073304], [-3.547675, 4.659019, 8.095815], [1.427581, 7.0211, 8.102805], [-1.437727, 4.072014, 6.942028], [-0.683818, 1.70719, 6.947807], [1.426935, 7.028185, 5.796125], [0.724945, 4.670702, 5.760991]]}, "relaxed_by_dft_angstrom": {"symbols": ["Co", "Co", "Co", "Co", "Co", "Co", "Co", "Co", "Co", "Co", "Co", "Co", "Co", "Co", "Co", "Co", "Co", "Co", "Co", "Co", "Co", "Co", "Co", "Co", "Co", "Co", "Co", "Co", "Co", "Co", "Co", "Co", "Co", "Co", "Co", "Co", "Co", "Co", "Co", "Co", "Co", "Co", "Co", "Co", "Co", "Co", "Co", "Co", "Co", "Co", "Co", "Co", "Co", "Co", "Co", "Mo", "Co", "Co", "Co", "Co", "Co", "Co", "Co", "Co", "Co", "Co", "Co", "Co", "Co", "Co", "Co", "Co", "Co", "Co", "Co", "Co", "Co", "Co", "Co", "Co"], "cell": [[4.280244, 4.716176, 0.0], [-4.280244, 4.716176, 0.0], [0.0, 0.786029, 21.322806]], "positions": [[0.730711, 2.523429, 16.557385], [1.419827, 4.879829, 16.552032], [-1.431098, 6.593597, 17.649668], [-0.698129, 8.955531, 17.644458], [-3.561807, 5.958113, 18.674247], [1.437324, 3.61316, 18.679549], [2.861755, 5.315402, 19.75084], [-0.705676, 7.67403, 19.730408], [0.721893, 4.667478, 20.809937], [-2.844097, 7.020823, 20.766037], [2.884901, 3.233841, 0.52603], [-0.713869, 5.616498, 0.4904], [0.763221, 2.542779, 1.55335], [-2.882072, 4.929482, 1.54854], [-1.411409, 6.686527, 2.649514], [3.595638, 4.283806, 2.652466], [0.734991, 1.307242, 3.685206], [1.494192, 3.644199, 3.716087], [-1.413946, 5.388794, 4.84551], [-0.713679, 7.69759, 4.795028], [3.563769, 5.56414, 15.574016], [-1.412119, 7.920786, 15.575946], [0.693621, 3.805985, 14.423792], [-2.82366, 6.166566, 14.424373], [-1.411611, 7.956033, 13.265994], [-0.714782, 5.599859, 13.263919], [0.734326, 2.541945, 12.293971], [1.422226, 4.89891, 12.296713], [-1.432899, 6.612791, 11.187309], [-0.693392, 8.968333, 11.192147], [0.708615, 1.278396, 10.183645], [1.446278, 3.643352, 10.175325], [-1.399505, 5.3487, 9.076598], [-0.715894, 7.714178, 9.074409], [0.741279, 4.657421, 8.079587], [1.431016, 2.290242, 8.112867], [2.840459, 4.076628, 6.935992], [-0.67569, 6.44271, 6.957111], [1.413787, 2.328204, 5.807125], [-3.546886, 4.678835, 5.78665], [0.729996, 7.239141, 16.556415], [-2.859838, 4.878403, 16.551332], [2.848685, 6.591429, 17.647571], [-0.698578, 4.234149, 17.643549], [0.718131, 5.958449, 18.67736], [1.43836, 8.320847, 18.678103], [-1.415474, 5.313193, 19.742406], [-0.699028, 2.949659, 19.730096], [0.726527, 9.381735, 20.786952], [1.42607, 7.016753, 20.774563], [-1.421814, 3.204059, 0.488988], [-0.701986, 0.892328, 0.527826], [0.745471, 7.274877, 1.587173], [1.483468, 4.933586, 1.554214], [-1.41705, 1.876751, 2.662138], [-0.699106, 4.280687, 2.661253], [0.751694, 6.037187, 3.722884], [-2.880304, 3.648118, 3.729478], [2.8894, 5.350993, 4.805117], [-0.734615, 2.96756, 4.850186], [-0.717635, 5.564307, 15.573162], [-1.413208, 3.204549, 15.574407], [0.693809, 8.521968, 14.423097], [1.456339, 6.165019, 14.424132], [-1.412495, 3.239157, 13.264907], [3.564724, 5.599656, 13.264283], [0.733639, 7.256858, 12.293937], [-2.859436, 4.899454, 12.300088], [2.848852, 6.61301, 11.186928], [-0.69253, 4.252245, 11.195294], [0.707583, 5.994287, 10.18036], [-2.832192, 3.643708, 10.182658], [2.876728, 5.347612, 9.077474], [-0.7107, 2.999053, 9.074255], [-3.544108, 4.656455, 8.100198], [1.432646, 7.014259, 8.124241], [-1.438066, 4.079061, 6.95018], [-0.681296, 1.710966, 6.963114], [1.419847, 7.030205, 5.818401], [0.722925, 4.664391, 5.752118]]}}, {"cell": "clean (10-13) twin boundary", "dft_version": "0.2.0", "k_mesh": [5, 4, 2], "energy_eV": -492624.10364061885, "stress_GPa": [[1.2645, -0.041, 0.0491], [-0.041, -0.2056, 0.6245], [0.0491, 0.6245, -1.3736]], "total_site_moment_bohr_magnetons": 182.85, "start_made_by": "relaxation in the learned potential PET-OMat", "start_angstrom": {"symbols": ["Co", "Co", "Co", "Co", "Co", "Co", "Co", "Co", "Co", "Co", "Co", "Co", "Co", "Co", "Co", "Co", "Co", "Co", "Co", "Co", "Co", "Co", "Co", "Co", "Co", "Co", "Co", "Co", "Co", "Co", "Co", "Co", "Co", "Co", "Co", "Co", "Co", "Co", "Co", "Co", "Co", "Co", "Co", "Co", "Co", "Co", "Co", "Co", "Co", "Co", "Co", "Co", "Co", "Co", "Co", "Co", "Co", "Co", "Co", "Co", "Co", "Co", "Co", "Co", "Co", "Co", "Co", "Co", "Co", "Co", "Co", "Co", "Co", "Co", "Co", "Co", "Co", "Co", "Co", "Co", "Co", "Co", "Co", "Co", "Co", "Co", "Co", "Co", "Co", "Co", "Co", "Co", "Co", "Co", "Co", "Co"], "cell": [[7.4136, -0.0, -0.0], [-1.2356, 7.573413, -0.0], [-1.215007, 3.408036, 18.323157]], "positions": [[-0.071308, 6.622977, 14.481164], [2.400143, 10.134631, 14.23582], [1.165683, 8.470798, 15.61734], [-0.070311, 4.372035, 15.399248], [2.402095, 10.296046, 16.721732], [1.16606, 6.199172, 16.549107], [-0.068477, 4.54036, 17.865821], [-0.068237, 8.03134, 17.679883], [2.383431, 2.960263, 0.669732], [2.383671, 6.451243, 0.483794], [1.149134, 4.792431, 1.800508], [-0.086902, 0.695556, 1.627882], [2.385504, 6.619567, 2.950367], [1.149511, 2.520805, 2.732275], [-0.084949, 0.856972, 4.113794], [2.386501, 4.368625, 3.86845], [3.635179, 8.303129, 13.210129], [1.162331, 4.779273, 13.293184], [-0.075213, 2.949952, 12.064503], [-0.074289, 6.498415, 12.054003], [1.15883, 4.775444, 10.830948], [1.159183, 8.288173, 10.879035], [2.392717, 6.615387, 9.615849], [1.15929, 2.550564, 9.904503], [1.155904, 8.441039, 8.445111], [-0.077523, 4.376215, 8.733765], [1.156011, 2.70343, 7.470579], [1.156364, 6.216159, 7.518666], [2.389483, 4.493188, 6.295611], [2.390407, 8.041651, 6.285111], [1.152863, 6.21233, 5.05643], [1.151215, 2.688474, 5.139485], [2.399892, 6.622977, 14.481164], [4.871343, 10.134631, 14.23582], [3.636883, 8.470798, 15.61734], [2.400889, 4.372035, 15.399248], [4.873295, 10.296046, 16.721732], [3.63726, 6.199172, 16.549107], [2.402723, 4.54036, 17.865821], [2.402963, 8.03134, 17.679883], [4.854631, 2.960263, 0.669732], [4.854871, 6.451243, 0.483794], [3.620334, 4.792431, 1.800508], [2.384298, 0.695556, 1.627882], [4.856704, 6.619567, 2.950367], [3.620711, 2.520805, 2.732275], [2.386251, 0.856972, 4.113794], [4.857701, 4.368625, 3.86845], [-1.307221, 8.303129, 13.210129], [3.633531, 4.779273, 13.293184], [2.395987, 2.949952, 12.064503], [2.396911, 6.498415, 12.054003], [3.63003, 4.775444, 10.830948], [3.630383, 8.288173, 10.879035], [4.863917, 6.615387, 9.615849], [3.63049, 2.550564, 9.904503], [3.627104, 8.441039, 8.445111], [2.393677, 4.376215, 8.733765], [3.627211, 2.70343, 7.470579], [3.627564, 6.216159, 7.518666], [4.860683, 4.493188, 6.295611], [4.861607, 8.041651, 6.285111], [3.624063, 6.21233, 5.05643], [3.622415, 2.688474, 5.139485], [4.871092, 6.622977, 14.481164], [-0.071057, 10.134631, 14.23582], [-1.305517, 8.470798, 15.61734], [4.872089, 4.372035, 15.399248], [-0.069105, 10.296046, 16.721732], [-1.30514, 6.199172, 16.549107], [4.873923, 4.54036, 17.865821], [4.874163, 8.03134, 17.679883], [-0.087769, 2.960263, 0.669732], [-0.087529, 6.451243, 0.483794], [6.091534, 4.792431, 1.800508], [4.855498, 0.695556, 1.627882], [-0.085696, 6.619567, 2.950367], [6.091911, 2.520805, 2.732275], [4.857451, 0.856972, 4.113794], [-0.084699, 4.368625, 3.86845], [1.163979, 8.303129, 13.210129], [6.104731, 4.779273, 13.293184], [4.867187, 2.949952, 12.064503], [4.868111, 6.498415, 12.054003], [6.10123, 4.775444, 10.830948], [-1.312017, 8.288173, 10.879035], [-0.078483, 6.615387, 9.615849], [6.10169, 2.550564, 9.904503], [-1.315296, 8.441039, 8.445111], [4.864877, 4.376215, 8.733765], [6.098411, 2.70343, 7.470579], [6.098764, 6.216159, 7.518666], [-0.081717, 4.493188, 6.295611], [-0.080793, 8.041651, 6.285111], [6.095263, 6.21233, 5.05643], [6.093615, 2.688474, 5.139485]]}, "relaxed_by_dft_angstrom": {"symbols": ["Co", "Co", "Co", "Co", "Co", "Co", "Co", "Co", "Co", "Co", "Co", "Co", "Co", "Co", "Co", "Co", "Co", "Co", "Co", "Co", "Co", "Co", "Co", "Co", "Co", "Co", "Co", "Co", "Co", "Co", "Co", "Co", "Co", "Co", "Co", "Co", "Co", "Co", "Co", "Co", "Co", "Co", "Co", "Co", "Co", "Co", "Co", "Co", "Co", "Co", "Co", "Co", "Co", "Co", "Co", "Co", "Co", "Co", "Co", "Co", "Co", "Co", "Co", "Co", "Co", "Co", "Co", "Co", "Co", "Co", "Co", "Co", "Co", "Co", "Co", "Co", "Co", "Co", "Co", "Co", "Co", "Co", "Co", "Co", "Co", "Co", "Co", "Co", "Co", "Co", "Co", "Co", "Co", "Co", "Co", "Co"], "cell": [[7.4136, 0.0, 0.0], [-1.2356, 7.573413, 0.0], [-1.215007, 3.408036, 18.323157]], "positions": [[-0.06932, 6.64885, 14.47396], [2.400984, 10.188951, 14.239893], [1.166637, 8.493924, 15.610114], [-0.069882, 4.396785, 15.414468], [2.402877, 10.306472, 16.720107], [1.166482, 6.215333, 16.553379], [-0.067511, 4.54457, 17.866509], [-0.068581, 8.035026, 17.674411], [2.383775, 2.956576, 0.675203], [2.382705, 6.447033, 0.483105], [1.148712, 4.776269, 1.796236], [-0.087683, 0.68513, 1.629508], [2.385076, 6.594818, 2.935146], [1.148557, 2.497679, 2.739501], [-0.08579, 0.802652, 4.109722], [2.384514, 4.342753, 3.875654], [3.637808, 8.35349, 13.205769], [1.164238, 4.825351, 13.292336], [-0.073833, 2.960245, 12.063854], [-0.073758, 6.544958, 12.053278], [1.159217, 4.806254, 10.841246], [1.15712, 8.32475, 10.874947], [2.392562, 6.612077, 9.636264], [1.158405, 2.586865, 9.895426], [1.156789, 8.404738, 8.454189], [-0.077368, 4.379525, 8.713351], [1.158074, 2.666853, 7.474667], [1.155977, 6.185349, 7.508368], [2.388952, 4.446644, 6.296336], [2.389027, 8.031358, 6.285761], [1.150956, 6.166251, 5.057279], [1.148586, 2.638112, 5.143846], [2.40188, 6.64885, 14.47396], [4.872184, 10.188951, 14.239893], [3.637837, 8.493924, 15.610114], [2.401318, 4.396785, 15.414468], [4.874077, 10.306472, 16.720107], [3.637682, 6.215333, 16.553379], [2.403689, 4.54457, 17.866509], [2.402619, 8.035026, 17.674411], [4.854975, 2.956576, 0.675203], [4.853905, 6.447033, 0.483105], [3.619912, 4.776269, 1.796236], [2.383517, 0.68513, 1.629508], [4.856276, 6.594818, 2.935146], [3.619757, 2.497679, 2.739501], [2.38541, 0.802652, 4.109722], [4.855714, 4.342753, 3.875654], [-1.304592, 8.35349, 13.205769], [3.635438, 4.825351, 13.292336], [2.397367, 2.960245, 12.063854], [2.397442, 6.544958, 12.053278], [3.630417, 4.806254, 10.841246], [3.62832, 8.32475, 10.874947], [4.863762, 6.612077, 9.636264], [3.629605, 2.586865, 9.895426], [3.627989, 8.404738, 8.454189], [2.393832, 4.379525, 8.713351], [3.629274, 2.666853, 7.474667], [3.627177, 6.185349, 7.508368], [4.860152, 4.446644, 6.296336], [4.860227, 8.031358, 6.285761], [3.622156, 6.166251, 5.057279], [3.619786, 2.638112, 5.143846], [4.87308, 6.64885, 14.47396], [-0.070216, 10.188951, 14.239893], [-1.304563, 8.493924, 15.610114], [4.872518, 4.396785, 15.414468], [-0.068323, 10.306472, 16.720107], [-1.304718, 6.215333, 16.553379], [4.874889, 4.54457, 17.866509], [4.873819, 8.035026, 17.674411], [-0.087425, 2.956576, 0.675203], [-0.088495, 6.447033, 0.483105], [6.091112, 4.776269, 1.796236], [4.854717, 0.68513, 1.629508], [-0.086124, 6.594818, 2.935146], [6.090957, 2.497679, 2.739501], [4.85661, 0.802652, 4.109722], [-0.086686, 4.342753, 3.875654], [1.166608, 8.35349, 13.205769], [6.106638, 4.825351, 13.292336], [4.868567, 2.960245, 12.063854], [4.868642, 6.544958, 12.053278], [6.101617, 4.806254, 10.841246], [-1.31408, 8.32475, 10.874947], [-0.078638, 6.612077, 9.636264], [6.100805, 2.586865, 9.895426], [-1.314411, 8.404738, 8.454189], [4.865032, 4.379525, 8.713351], [6.100474, 2.666853, 7.474667], [6.098377, 6.185349, 7.508368], [-0.082248, 4.446644, 6.296336], [-0.082173, 8.031358, 6.285761], [6.093356, 6.166251, 5.057279], [6.090986, 2.638112, 5.143846]]}}, {"cell": "(10-13) twin boundary with one Mo", "site": "in place of one Co, 0.1 Å from site 4, with like sites only 2.47 Å apart, 12 neighbours at 2.52–2.62 Å and the next at 3.43, -0.4 µB", "energy_from_the_grain_eV": -0.222, "dft_version": "0.2.0", "k_mesh": [5, 4, 2], "energy_eV": -492459.2409891611, "stress_GPa": [[0.3447, -0.0184, 0.0271], [-0.0184, -0.8682, 0.6646], [0.0271, 0.6646, -2.2926]], "total_site_moment_bohr_magnetons": 178.79, "start_made_by": "relaxation in the learned potential PET-OMat", "start_angstrom": {"symbols": ["Co", "Co", "Co", "Co", "Co", "Co", "Co", "Co", "Co", "Co", "Co", "Co", "Co", "Co", "Co", "Co", "Co", "Co", "Co", "Co", "Co", "Co", "Co", "Co", "Co", "Co", "Co", "Co", "Co", "Mo", "Co", "Co", "Co", "Co", "Co", "Co", "Co", "Co", "Co", "Co", "Co", "Co", "Co", "Co", "Co", "Co", "Co", "Co", "Co", "Co", "Co", "Co", "Co", "Co", "Co", "Co", "Co", "Co", "Co", "Co", "Co", "Co", "Co", "Co", "Co", "Co", "Co", "Co", "Co", "Co", "Co", "Co", "Co", "Co", "Co", "Co", "Co", "Co", "Co", "Co", "Co", "Co", "Co", "Co", "Co", "Co", "Co", "Co", "Co", "Co", "Co", "Co", "Co", "Co", "Co", "Co"], "cell": [[7.4136, 0.0, 0.0], [-1.2356, 7.573413, 0.0], [-1.215007, 3.408036, 18.323157]], "positions": [[-0.065843, 6.654429, 14.480571], [2.404022, 10.193677, 14.247729], [1.169022, 8.49891, 15.617566], [-0.067218, 4.401481, 15.419761], [2.40437, 10.311352, 16.725022], [1.168927, 6.220292, 16.556725], [-0.066468, 4.549497, 17.867046], [-0.067075, 8.039687, 17.676661], [2.384072, 2.962091, 0.675613], [2.383644, 6.450398, 0.486271], [1.147308, 4.782156, 1.795982], [-0.08546, 0.68959, 1.630139], [2.385346, 6.601617, 2.946366], [1.145683, 2.506572, 2.737146], [-0.084808, 0.799695, 4.112361], [2.374568, 4.353096, 3.868461], [3.642742, 8.357118, 13.219859], [1.166383, 4.830093, 13.300771], [-0.072473, 2.964848, 12.073471], [-0.072765, 6.549061, 12.062962], [1.158517, 4.812612, 10.850936], [1.154328, 8.328856, 10.896056], [2.392211, 6.621917, 9.63683], [1.155278, 2.594046, 9.907369], [1.139762, 8.417207, 8.498858], [-0.078293, 4.370516, 8.716672], [1.172237, 2.655787, 7.474406], [1.142401, 6.17221, 7.528924], [2.387052, 4.468177, 6.301114], [2.387966, 8.090918, 6.289643], [1.137485, 6.151775, 5.046701], [1.161236, 2.624389, 5.153946], [2.405517, 6.652858, 14.480928], [4.87515, 10.193494, 14.246546], [3.639602, 8.49882, 15.617897], [2.40368, 4.401107, 15.419119], [4.875975, 10.311064, 16.72289], [3.640692, 6.219944, 16.556914], [2.405038, 4.550176, 17.86573], [2.4044, 8.039049, 17.677917], [4.856359, 2.962522, 0.675249], [4.856038, 6.450493, 0.483639], [3.619856, 4.782139, 1.796834], [2.384892, 0.688086, 1.620683], [4.858084, 6.59827, 2.930761], [3.620496, 2.498757, 2.737081], [2.36908, 0.813269, 4.072645], [4.866481, 4.349804, 3.866799], [-1.299677, 8.358465, 13.210797], [3.637956, 4.829769, 13.300271], [2.397735, 2.966445, 12.073166], [2.398825, 6.546954, 12.06085], [3.63084, 4.811797, 10.850136], [3.624268, 8.32987, 10.898985], [4.864107, 6.616941, 9.649895], [3.62895, 2.586316, 9.901989], [3.644608, 8.417693, 8.499241], [2.384521, 4.390763, 8.730442], [3.629282, 2.726612, 7.506343], [3.63789, 6.171397, 7.529956], [4.864526, 4.445245, 6.300524], [4.887189, 8.008044, 6.290368], [3.633226, 6.151295, 5.045513], [3.617041, 2.699877, 5.118863], [4.877233, 6.654063, 14.480943], [-0.067136, 10.193353, 14.246655], [-1.302241, 8.499261, 15.61397], [4.874793, 4.401475, 15.419764], [-0.066382, 10.310986, 16.724194], [-1.301777, 6.22058, 16.556141], [4.877948, 4.549155, 17.867501], [4.876407, 8.039133, 17.675567], [-0.086039, 2.960748, 0.674638], [-0.087998, 6.451854, 0.483279], [6.093413, 4.779004, 1.793121], [4.854536, 0.688335, 1.618652], [-0.087413, 6.592182, 2.933156], [6.095285, 2.503431, 2.735625], [4.872059, 0.812983, 4.07202], [-0.08874, 4.333315, 3.882068], [1.173023, 8.357663, 13.218335], [6.109221, 4.830189, 13.301722], [4.869627, 2.966502, 12.073548], [4.870393, 6.548125, 12.062655], [6.103764, 4.809319, 10.853753], [-1.314494, 8.328877, 10.881902], [-0.080314, 6.609328, 9.647651], [6.103196, 2.590561, 9.909084], [-1.312788, 8.401309, 8.458751], [4.877027, 4.387214, 8.731309], [6.090373, 2.651554, 7.475403], [6.099834, 6.178968, 7.518643], [-0.084694, 4.43855, 6.300231], [-0.110789, 8.011456, 6.289913], [6.094831, 6.160275, 5.056449], [6.075801, 2.619822, 5.152721]]}, "relaxed_by_dft_angstrom": {"symbols": ["Co", "Co", "Co", "Co", "Co", "Co", "Co", "Co", "Co", "Co", "Co", "Co", "Co", "Co", "Co", "Co", "Co", "Co", "Co", "Co", "Co", "Co", "Co", "Co", "Co", "Co", "Co", "Co", "Co", "Mo", "Co", "Co", "Co", "Co", "Co", "Co", "Co", "Co", "Co", "Co", "Co", "Co", "Co", "Co", "Co", "Co", "Co", "Co", "Co", "Co", "Co", "Co", "Co", "Co", "Co", "Co", "Co", "Co", "Co", "Co", "Co", "Co", "Co", "Co", "Co", "Co", "Co", "Co", "Co", "Co", "Co", "Co", "Co", "Co", "Co", "Co", "Co", "Co", "Co", "Co", "Co", "Co", "Co", "Co", "Co", "Co", "Co", "Co", "Co", "Co", "Co", "Co", "Co", "Co", "Co", "Co"], "cell": [[7.4136, 0.0, 0.0], [-1.2356, 7.573413, 0.0], [-1.215007, 3.408036, 18.323157]], "positions": [[-0.06588, 6.647065, 14.48247], [2.404648, 10.187733, 14.248894], [1.168781, 8.494021, 15.619182], [-0.066581, 4.397085, 15.421001], [2.404459, 10.309039, 16.723544], [1.16819, 6.216672, 16.558979], [-0.067592, 4.548226, 17.862836], [-0.067142, 8.037789, 17.676982], [2.38365, 2.960611, 0.673935], [2.384242, 6.44826, 0.486595], [1.147565, 4.784395, 1.787806], [-0.085267, 0.691219, 1.63273], [2.386974, 6.612649, 2.939604], [1.143994, 2.512152, 2.733762], [-0.083963, 0.802494, 4.113017], [2.371717, 4.362438, 3.859202], [3.64233, 8.347066, 13.229611], [1.167396, 4.819414, 13.297527], [-0.073123, 2.954273, 12.077914], [-0.073524, 6.541552, 12.068239], [1.158124, 4.803562, 10.858576], [1.149265, 8.326483, 10.904476], [2.392826, 6.62401, 9.639721], [1.151247, 2.593545, 9.911477], [1.140301, 8.431574, 8.514854], [-0.079782, 4.368152, 8.71884], [1.177891, 2.661951, 7.477337], [1.133569, 6.179916, 7.529043], [2.381909, 4.494309, 6.301368], [2.38715, 8.092932, 6.287372], [1.129485, 6.160768, 5.046552], [1.170369, 2.63139, 5.151026], [2.405192, 6.643952, 14.481518], [4.876272, 10.186469, 14.248077], [3.639302, 8.492478, 15.619564], [2.402861, 4.396559, 15.421879], [4.87663, 10.309268, 16.717765], [3.640159, 6.215592, 16.558448], [2.405297, 4.550597, 17.860893], [2.40433, 8.037777, 17.676497], [4.857157, 2.961755, 0.67271], [4.856858, 6.449848, 0.48191], [3.619858, 4.785434, 1.793036], [2.383363, 0.689792, 1.612857], [4.857645, 6.602866, 2.920409], [3.621136, 2.498281, 2.738531], [2.367155, 0.827308, 4.059519], [4.87176, 4.355715, 3.859921], [-1.297733, 8.348882, 13.214888], [3.638074, 4.819017, 13.298664], [2.398764, 2.956084, 12.07444], [2.398924, 6.539149, 12.06257], [3.629462, 4.803864, 10.856186], [3.624134, 8.329348, 10.907239], [4.860768, 6.615511, 9.656554], [3.626983, 2.58147, 9.898911], [3.643849, 8.43608, 8.51404], [2.381273, 4.395742, 8.737933], [3.62586, 2.755256, 7.515289], [3.644942, 6.177889, 7.534204], [4.871993, 4.458943, 6.299554], [4.903503, 7.996768, 6.290126], [3.640551, 6.157348, 5.042645], [3.614874, 2.739752, 5.101838], [4.877576, 6.645188, 14.481713], [-0.067894, 10.186938, 14.247955], [-1.302422, 8.493884, 15.613517], [4.874289, 4.396557, 15.422358], [-0.06643, 10.308746, 16.721395], [-1.301762, 6.218213, 16.556028], [4.878782, 4.547659, 17.862954], [4.876544, 8.036597, 17.675699], [-0.086089, 2.958546, 0.669037], [-0.08864, 6.453046, 0.479476], [6.09503, 4.780065, 1.789204], [4.855987, 0.691389, 1.612032], [-0.087601, 6.592149, 2.92556], [6.097378, 2.505004, 2.732665], [4.873807, 0.82988, 4.061657], [-0.088142, 4.335409, 3.879383], [1.175107, 8.347736, 13.226969], [6.109383, 4.81906, 13.300577], [4.869821, 2.958595, 12.074712], [4.870017, 6.540046, 12.0672], [6.102914, 4.801368, 10.857905], [-1.316286, 8.320483, 10.878813], [-0.080323, 6.603881, 9.651829], [6.103419, 2.587509, 9.913492], [-1.312519, 8.401526, 8.457484], [4.87889, 4.389208, 8.736044], [6.089799, 2.659, 7.480335], [6.100868, 6.177765, 7.522383], [-0.083447, 4.437379, 6.297891], [-0.128314, 8.00132, 6.289932], [6.095737, 6.161524, 5.051627], [6.074837, 2.627767, 5.14936]]}}, {"cell": "(10-13) twin boundary with one Mo", "site": "in place of one Co, 0.0 Å from site 7, with like sites only 2.45 Å apart, 12 neighbours at 2.45–2.60 Å and the next at 3.40, -0.4 µB", "energy_from_the_grain_eV": -0.039, "dft_version": "0.2.0", "k_mesh": [5, 4, 2], "energy_eV": -492459.0540745556, "stress_GPa": [[0.2749, -0.0207, 0.0173], [-0.0207, -1.1844, 0.6169], [0.0173, 0.6169, -2.4652]], "total_site_moment_bohr_magnetons": 178.78, "start_made_by": "relaxation in the learned potential PET-OMat", "start_angstrom": {"symbols": ["Co", "Co", "Co", "Co", "Co", "Co", "Co", "Co", "Co", "Co", "Co", "Co", "Co", "Co", "Co", "Co", "Co", "Mo", "Co", "Co", "Co", "Co", "Co", "Co", "Co", "Co", "Co", "Co", "Co", "Co", "Co", "Co", "Co", "Co", "Co", "Co", "Co", "Co", "Co", "Co", "Co", "Co", "Co", "Co", "Co", "Co", "Co", "Co", "Co", "Co", "Co", "Co", "Co", "Co", "Co", "Co", "Co", "Co", "Co", "Co", "Co", "Co", "Co", "Co", "Co", "Co", "Co", "Co", "Co", "Co", "Co", "Co", "Co", "Co", "Co", "Co", "Co", "Co", "Co", "Co", "Co", "Co", "Co", "Co", "Co", "Co", "Co", "Co", "Co", "Co", "Co", "Co", "Co", "Co", "Co", "Co"], "cell": [[7.4136, 0.0, 0.0], [-1.2356, 7.573413, 0.0], [-1.215007, 3.408036, 18.323157]], "positions": [[-0.08082, 6.679121, 14.497796], [2.392108, 10.206778, 14.239805], [1.175647, 8.495257, 15.6293], [-0.086564, 4.398046, 15.457313], [2.407152, 10.305035, 16.735102], [1.169095, 6.214346, 16.55112], [-0.064619, 4.549903, 17.886796], [-0.066984, 8.037411, 17.683246], [2.38453, 2.961503, 0.68116], [2.383641, 6.449185, 0.492805], [1.148692, 4.779634, 1.802938], [-0.087793, 0.687958, 1.638613], [2.385456, 6.597053, 2.941504], [1.149442, 2.500643, 2.743801], [-0.086294, 0.805001, 4.11434], [2.383675, 4.34547, 3.879202], [3.646076, 8.3731, 13.210907], [1.167178, 4.806949, 13.295518], [-0.093842, 2.926339, 12.045079], [-0.089617, 6.580322, 12.036944], [1.161151, 4.817736, 10.79764], [1.153143, 8.320475, 10.864466], [2.396246, 6.616313, 9.630752], [1.15936, 2.590933, 9.890446], [1.158459, 8.407105, 8.45112], [-0.081207, 4.379941, 8.704918], [1.160625, 2.669397, 7.47178], [1.157118, 6.186543, 7.506863], [2.389003, 4.449387, 6.295509], [2.389326, 8.033184, 6.28718], [1.150922, 6.168817, 5.059541], [1.145748, 2.640138, 5.14469], [2.421307, 6.67988, 14.494886], [4.884986, 10.213632, 14.24075], [3.642601, 8.51169, 15.616341], [2.422247, 4.398531, 15.456698], [4.87233, 10.307623, 16.736633], [3.642196, 6.224463, 16.566717], [2.404645, 4.549442, 17.885719], [2.405699, 8.03644, 17.684429], [4.856151, 2.959881, 0.685169], [4.854265, 6.450415, 0.494319], [3.620111, 4.779109, 1.803929], [2.384707, 0.68728, 1.639857], [4.856259, 6.596815, 2.942358], [3.619944, 2.500641, 2.744646], [2.384991, 0.805207, 4.114334], [4.854733, 4.345208, 3.881779], [-1.308785, 8.354857, 13.2108], [3.667032, 4.842358, 13.302993], [2.420145, 2.918901, 12.044971], [2.419892, 6.580367, 12.036567], [3.621559, 4.806154, 10.858309], [3.62856, 8.343101, 10.873107], [4.861934, 6.614565, 9.640688], [3.632726, 2.593219, 9.885701], [3.630553, 8.406809, 8.453134], [2.401342, 4.380495, 8.705596], [3.634146, 2.669774, 7.473374], [3.62875, 6.188486, 7.508834], [4.859966, 4.449454, 6.300984], [4.860022, 8.033695, 6.286558], [3.622231, 6.16834, 5.060547], [3.616699, 2.640199, 5.145853], [4.8742, 6.657428, 14.484208], [-0.067182, 10.136607, 14.276209], [-1.314174, 8.498721, 15.629578], [4.873519, 4.401349, 15.429776], [-0.067107, 10.314677, 16.729628], [-1.305099, 6.220284, 16.567624], [4.875337, 4.548146, 17.87794], [4.873511, 8.039856, 17.688475], [-0.087447, 2.961187, 0.68446], [-0.087343, 6.449376, 0.493288], [6.090754, 4.779529, 1.805304], [4.856162, 0.687582, 1.639113], [-0.086303, 6.597341, 2.941389], [6.091481, 2.500575, 2.746035], [4.855881, 0.805019, 4.114379], [-0.087243, 4.3454, 3.879412], [1.174443, 8.335696, 13.214803], [6.07947, 4.846621, 13.303637], [4.87044, 2.973788, 12.066711], [4.867909, 6.562258, 12.054092], [6.112804, 4.809455, 10.85771], [-1.314968, 8.328189, 10.864186], [-0.079489, 6.613784, 9.627669], [6.098612, 2.596101, 9.886107], [-1.314538, 8.408147, 8.451093], [4.86628, 4.387626, 8.721001], [6.100301, 2.670076, 7.473495], [6.09786, 6.188554, 7.50893], [-0.082425, 4.449576, 6.295511], [-0.082215, 8.03318, 6.286987], [6.092943, 6.168413, 5.060581], [6.088369, 2.640379, 5.146165]]}, "relaxed_by_dft_angstrom": {"symbols": ["Co", "Co", "Co", "Co", "Co", "Co", "Co", "Co", "Co", "Co", "Co", "Co", "Co", "Co", "Co", "Co", "Co", "Mo", "Co", "Co", "Co", "Co", "Co", "Co", "Co", "Co", "Co", "Co", "Co", "Co", "Co", "Co", "Co", "Co", "Co", "Co", "Co", "Co", "Co", "Co", "Co", "Co", "Co", "Co", "Co", "Co", "Co", "Co", "Co", "Co", "Co", "Co", "Co", "Co", "Co", "Co", "Co", "Co", "Co", "Co", "Co", "Co", "Co", "Co", "Co", "Co", "Co", "Co", "Co", "Co", "Co", "Co", "Co", "Co", "Co", "Co", "Co", "Co", "Co", "Co", "Co", "Co", "Co", "Co", "Co", "Co", "Co", "Co", "Co", "Co", "Co", "Co", "Co", "Co", "Co", "Co"], "cell": [[7.4136, 0.0, 0.0], [-1.2356, 7.573413, 0.0], [-1.215007, 3.408036, 18.323157]], "positions": [[-0.094955, 6.689987, 14.50551], [2.386398, 10.206624, 14.239969], [1.178503, 8.492726, 15.64051], [-0.088616, 4.390935, 15.471163], [2.4096, 10.304087, 16.740072], [1.168161, 6.212889, 16.548278], [-0.065567, 4.550259, 17.897242], [-0.067047, 8.038235, 17.685379], [2.383888, 2.96753, 0.679555], [2.383548, 6.453034, 0.49536], [1.149282, 4.780994, 1.806608], [-0.088527, 0.690392, 1.645158], [2.385749, 6.601861, 2.938538], [1.149817, 2.505658, 2.744656], [-0.085899, 0.810044, 4.113826], [2.382963, 4.352621, 3.877518], [3.644355, 8.37046, 13.212242], [1.167802, 4.790369, 13.303679], [-0.088829, 2.90345, 12.028694], [-0.096631, 6.577858, 12.029841], [1.160253, 4.818096, 10.77886], [1.156377, 8.30297, 10.85472], [2.397436, 6.61066, 9.621546], [1.159265, 2.590079, 9.893238], [1.159787, 8.410115, 8.446743], [-0.083859, 4.379326, 8.698744], [1.162345, 2.674436, 7.47246], [1.157107, 6.192208, 7.502413], [2.389341, 4.455008, 6.291268], [2.388751, 8.039533, 6.286194], [1.150475, 6.178359, 5.060697], [1.144828, 2.648272, 5.141626], [2.434389, 6.684464, 14.503542], [4.888629, 10.212768, 14.243335], [3.644104, 8.515654, 15.61413], [2.425996, 4.392019, 15.47224], [4.871296, 10.311689, 16.743118], [3.642424, 6.228269, 16.575075], [2.405445, 4.551139, 17.896215], [2.406313, 8.036653, 17.692605], [4.8576, 2.960533, 0.692048], [4.854304, 6.455452, 0.499948], [3.620181, 4.782515, 1.803966], [2.384347, 0.689673, 1.645217], [4.855957, 6.600322, 2.941777], [3.619311, 2.506226, 2.745094], [2.38521, 0.809632, 4.115173], [4.854378, 4.351205, 3.88057], [-1.309491, 8.347535, 13.208242], [3.677782, 4.838949, 13.304467], [2.413466, 2.888492, 12.03291], [2.428091, 6.583826, 12.031099], [3.616307, 4.787709, 10.867422], [3.631116, 8.339261, 10.865025], [4.860997, 6.601368, 9.635567], [3.6334, 2.582343, 9.873941], [3.632762, 8.404585, 8.447958], [2.403384, 4.380755, 8.699132], [3.636752, 2.673516, 7.470044], [3.628912, 6.195087, 7.499401], [4.860308, 4.455399, 6.298193], [4.860276, 8.042274, 6.281369], [3.621493, 6.176619, 5.060339], [3.616462, 2.649039, 5.140897], [4.874001, 6.662746, 14.495788], [-0.065838, 10.115848, 14.288749], [-1.31871, 8.497427, 15.637066], [4.872748, 4.404185, 15.437058], [-0.067103, 10.316584, 16.730689], [-1.305204, 6.219759, 16.578377], [4.875157, 4.55003, 17.880757], [4.87287, 8.042008, 17.692523], [-0.088136, 2.963996, 0.688729], [-0.087509, 6.453082, 0.497188], [6.090987, 4.784179, 1.805861], [4.855963, 0.689571, 1.645428], [-0.085737, 6.60258, 2.939513], [6.091471, 2.505083, 2.75049], [4.85486, 0.811219, 4.113855], [-0.086953, 4.35381, 3.877485], [1.173766, 8.317627, 13.221624], [6.069611, 4.843887, 13.30426], [4.870145, 2.959102, 12.059792], [4.866321, 6.561676, 12.052448], [6.114664, 4.793311, 10.864781], [-1.318532, 8.312021, 10.848679], [-0.078772, 6.608641, 9.617653], [6.095723, 2.58865, 9.874075], [-1.31406, 8.409445, 8.447672], [4.867257, 4.390943, 8.718909], [6.102926, 2.672254, 7.47054], [6.098779, 6.195585, 7.500156], [-0.08191, 4.455233, 6.290455], [-0.081828, 8.039673, 6.283573], [6.092016, 6.177077, 5.061078], [6.087762, 2.649697, 5.142656]]}}, {"cell": "(10-13) twin boundary with one Mo", "site": "in place of one Co, 0.0 Å from site 8, with like sites only 2.47 Å apart, 12 neighbours at 2.49–2.57 Å and the next at 3.44, -0.5 µB", "energy_from_the_grain_eV": 0.059, "dft_version": "0.2.0", "k_mesh": [5, 4, 2], "energy_eV": -492458.95831619494, "stress_GPa": [[0.2279, -0.0177, 0.0009], [-0.0177, -1.2246, 0.5332], [0.0009, 0.5332, -2.3743]], "total_site_moment_bohr_magnetons": 178.64, "start_made_by": "relaxation in the learned potential PET-OMat", "start_angstrom": {"symbols": ["Co", "Co", "Co", "Co", "Co", "Co", "Co", "Co", "Co", "Co", "Co", "Co", "Co", "Co", "Co", "Mo", "Co", "Co", "Co", "Co", "Co", "Co", "Co", "Co", "Co", "Co", "Co", "Co", "Co", "Co", "Co", "Co", "Co", "Co", "Co", "Co", "Co", "Co", "Co", "Co", "Co", "Co", "Co", "Co", "Co", "Co", "Co", "Co", "Co", "Co", "Co", "Co", "Co", "Co", "Co", "Co", "Co", "Co", "Co", "Co", "Co", "Co", "Co", "Co", "Co", "Co", "Co", "Co", "Co", "Co", "Co", "Co", "Co", "Co", "Co", "Co", "Co", "Co", "Co", "Co", "Co", "Co", "Co", "Co", "Co", "Co", "Co", "Co", "Co", "Co", "Co", "Co", "Co", "Co", "Co", "Co"], "cell": [[7.4136, 0.0, 0.0], [-1.2356, 7.573413, 0.0], [-1.215007, 3.408036, 18.323157]], "positions": [[-0.06433, 6.654534, 14.477885], [2.405025, 10.194282, 14.243354], [1.168478, 8.5002, 15.609171], [-0.067208, 4.401844, 15.41647], [2.40395, 10.311781, 16.719286], [1.169433, 6.218191, 16.557371], [-0.067049, 4.551056, 17.865636], [-0.065667, 8.03658, 17.663265], [2.384044, 2.965201, 0.690549], [2.383494, 6.444529, 0.48557], [1.126744, 4.783179, 1.762073], [-0.091933, 0.672079, 1.62966], [2.384257, 6.641605, 2.927413], [1.128057, 2.467808, 2.729411], [-0.090314, 0.793588, 4.111136], [2.382445, 4.341074, 3.883172], [3.644039, 8.358997, 13.210394], [1.166703, 4.831449, 13.29922], [-0.073248, 2.965935, 12.070247], [-0.073056, 6.550559, 12.059991], [1.157888, 4.812697, 10.852884], [1.151998, 8.330831, 10.886581], [2.392272, 6.621465, 9.651336], [1.156698, 2.592022, 9.911742], [1.158506, 8.410202, 8.471418], [-0.076794, 4.383327, 8.717915], [1.165877, 2.672503, 7.498266], [1.153362, 6.192775, 7.528559], [2.387527, 4.453768, 6.35484], [2.386486, 8.032007, 6.302525], [1.134669, 6.206106, 5.084774], [1.107102, 2.610881, 5.18339], [2.405844, 6.65467, 14.479165], [4.875834, 10.194818, 14.241344], [3.641062, 8.49941, 15.610124], [2.403998, 4.401609, 15.417188], [4.876462, 10.311091, 16.71735], [3.641578, 6.218405, 16.552485], [2.404823, 4.549243, 17.8664], [2.402584, 8.036316, 17.662], [4.858027, 2.95845, 0.668503], [4.85765, 6.45277, 0.47342], [3.641009, 4.782608, 1.761939], [2.377684, 0.688327, 1.619149], [4.846081, 6.578725, 2.942758], [3.638845, 2.467081, 2.726863], [2.382268, 0.832547, 4.112449], [4.883029, 4.338521, 3.874179], [-1.297496, 8.359032, 13.209683], [3.638129, 4.831384, 13.298803], [2.398814, 2.968079, 12.072836], [2.399094, 6.549869, 12.062085], [3.634202, 4.81288, 10.852627], [3.626855, 8.330547, 10.88375], [4.863755, 6.615936, 9.643999], [3.630304, 2.591917, 9.912718], [3.62959, 8.412745, 8.466805], [2.395879, 4.387999, 8.743905], [3.626024, 2.672282, 7.497601], [3.630471, 6.19317, 7.527446], [4.849852, 4.450925, 6.288389], [4.862308, 8.042909, 6.30105], [3.637796, 6.199437, 5.087692], [3.651737, 2.61195, 5.182381], [4.877502, 6.655254, 14.476132], [-0.06698, 10.194835, 14.243056], [-1.302553, 8.499984, 15.609402], [4.875755, 4.401794, 15.413899], [-0.066101, 10.311532, 16.720371], [-1.3021, 6.219999, 16.551327], [4.878271, 4.5474, 17.859688], [4.876728, 8.03845, 17.670222], [-0.08922, 2.954844, 0.669469], [-0.090901, 6.455811, 0.475757], [6.091691, 4.780155, 1.787639], [4.866699, 0.683429, 1.615437], [-0.075328, 6.587943, 2.944597], [6.09218, 2.497559, 2.734968], [4.862382, 0.805433, 4.111732], [-0.117304, 4.343531, 3.873781], [1.173392, 8.358713, 13.211878], [6.109769, 4.831512, 13.296336], [4.871247, 2.966474, 12.070145], [4.871212, 6.550092, 12.059347], [6.102753, 4.810794, 10.846176], [-1.318859, 8.329755, 10.881888], [-0.080642, 6.615842, 9.645513], [6.101155, 2.591464, 9.899206], [-1.314508, 8.406945, 8.464074], [4.866992, 4.382168, 8.718491], [6.103441, 2.672852, 7.472659], [6.097468, 6.18394, 7.514767], [-0.071339, 4.453647, 6.287687], [-0.084364, 8.032808, 6.306671], [6.092345, 6.170601, 5.063523], [6.090414, 2.636707, 5.141847]]}, "relaxed_by_dft_angstrom": {"symbols": ["Co", "Co", "Co", "Co", "Co", "Co", "Co", "Co", "Co", "Co", "Co", "Co", "Co", "Co", "Co", "Mo", "Co", "Co", "Co", "Co", "Co", "Co", "Co", "Co", "Co", "Co", "Co", "Co", "Co", "Co", "Co", "Co", "Co", "Co", "Co", "Co", "Co", "Co", "Co", "Co", "Co", "Co", "Co", "Co", "Co", "Co", "Co", "Co", "Co", "Co", "Co", "Co", "Co", "Co", "Co", "Co", "Co", "Co", "Co", "Co", "Co", "Co", "Co", "Co", "Co", "Co", "Co", "Co", "Co", "Co", "Co", "Co", "Co", "Co", "Co", "Co", "Co", "Co", "Co", "Co", "Co", "Co", "Co", "Co", "Co", "Co", "Co", "Co", "Co", "Co", "Co", "Co", "Co", "Co", "Co", "Co"], "cell": [[7.4136, 0.0, 0.0], [-1.2356, 7.573413, 0.0], [-1.215007, 3.408036, 18.323157]], "positions": [[-0.064115, 6.647252, 14.478415], [2.40481, 10.187978, 14.243893], [1.168107, 8.49556, 15.606652], [-0.06764, 4.397261, 15.418174], [2.403576, 10.307265, 16.716694], [1.168958, 6.209932, 16.560604], [-0.067318, 4.548047, 17.859399], [-0.067221, 8.032097, 17.655366], [2.38441, 2.964647, 0.697062], [2.383263, 6.440148, 0.485957], [1.121949, 4.78753, 1.749772], [-0.093452, 0.662549, 1.634535], [2.382085, 6.654699, 2.91727], [1.116301, 2.462065, 2.727464], [-0.092547, 0.793798, 4.105143], [2.38243, 4.357884, 3.875725], [3.644, 8.351295, 13.213946], [1.167106, 4.822559, 13.297336], [-0.072567, 2.960548, 12.070941], [-0.07362, 6.54621, 12.061383], [1.156334, 4.807233, 10.857274], [1.150215, 8.328041, 10.886569], [2.393404, 6.623324, 9.655956], [1.15409, 2.59373, 9.912844], [1.158412, 8.414388, 8.47688], [-0.077621, 4.387779, 8.718204], [1.171449, 2.681535, 7.505531], [1.158662, 6.202703, 7.528359], [2.389185, 4.459279, 6.372059], [2.388053, 8.042734, 6.322323], [1.129422, 6.23738, 5.100303], [1.103357, 2.609915, 5.189012], [2.404662, 6.646526, 14.482641], [4.876428, 10.189901, 14.239274], [3.640633, 8.494472, 15.606598], [2.4032, 4.398371, 15.414043], [4.876476, 10.305712, 16.709452], [3.641422, 6.213573, 16.549774], [2.40383, 4.547114, 17.863877], [2.403194, 8.033431, 17.654315], [4.856485, 2.955255, 0.662468], [4.859754, 6.447582, 0.463745], [3.643705, 4.788569, 1.750783], [2.373948, 0.688684, 1.611639], [4.842506, 6.576931, 2.940026], [3.649827, 2.459017, 2.723819], [2.381806, 0.846648, 4.108079], [4.893727, 4.33758, 3.867302], [-1.296532, 8.352263, 13.209353], [3.638925, 4.821686, 13.297119], [2.398761, 2.961251, 12.074133], [2.399051, 6.543857, 12.066001], [3.634456, 4.807652, 10.858036], [3.627579, 8.328158, 10.88559], [4.86328, 6.616519, 9.646775], [3.629689, 2.593867, 9.915655], [3.633665, 8.421247, 8.471566], [2.395933, 4.397195, 8.75768], [3.626351, 2.683341, 7.508244], [3.626271, 6.204719, 7.526789], [4.848401, 4.460039, 6.287447], [4.868499, 8.053619, 6.305477], [3.644276, 6.228119, 5.107177], [3.654602, 2.612961, 5.191547], [4.876998, 6.648297, 14.473138], [-0.067618, 10.18832, 14.244643], [-1.303035, 8.495158, 15.604645], [4.874995, 4.395703, 15.415118], [-0.066213, 10.30662, 16.718518], [-1.304318, 6.217335, 16.545876], [4.878567, 4.542598, 17.858374], [4.876777, 8.034507, 17.668388], [-0.08907, 2.9471, 0.665676], [-0.093473, 6.455386, 0.467899], [6.092558, 4.77719, 1.781855], [4.870477, 0.682115, 1.607705], [-0.070178, 6.584102, 2.943462], [6.091909, 2.491306, 2.729563], [4.863035, 0.809352, 4.108749], [-0.128365, 4.342609, 3.867394], [1.173691, 8.352337, 13.213548], [6.110232, 4.823728, 13.294037], [4.87202, 2.959929, 12.070852], [4.871321, 6.545084, 12.059524], [6.1024, 4.80318, 10.852679], [-1.320904, 8.325551, 10.878867], [-0.079903, 6.61289, 9.648692], [6.100551, 2.593346, 9.895644], [-1.312819, 8.408775, 8.463629], [4.867663, 4.390682, 8.720303], [6.104621, 2.684337, 7.475489], [6.098708, 6.190761, 7.515416], [-0.067344, 4.463327, 6.285309], [-0.088552, 8.038695, 6.315148], [6.092455, 6.183588, 5.068233], [6.089273, 2.643839, 5.13443]]}}, {"cell": "clean Σ7(0001) twist boundary", "dft_version": "0.2.0", "k_mesh": [5, 5, 2], "energy_eV": -431046.17620130535, "stress_GPa": [[-1.3442, -0.006, 0.0108], [-0.006, -1.329, -0.0313], [0.0108, -0.0313, -3.2466]], "total_site_moment_bohr_magnetons": 160.09, "start_made_by": "relaxation in the learned potential PET-OMat", "start_angstrom": {"symbols": ["Co", "Co", "Co", "Co", "Co", "Co", "Co", "Co", "Co", "Co", "Co", "Co", "Co", "Co", "Co", "Co", "Co", "Co", "Co", "Co", "Co", "Co", "Co", "Co", "Co", "Co", "Co", "Co", "Co", "Co", "Co", "Co", "Co", "Co", "Co", "Co", "Co", "Co", "Co", "Co", "Co", "Co", "Co", "Co", "Co", "Co", "Co", "Co", "Co", "Co", "Co", "Co", "Co", "Co", "Co", "Co", "Co", "Co", "Co", "Co", "Co", "Co", "Co", "Co", "Co", "Co", "Co", "Co", "Co", "Co", "Co", "Co", "Co", "Co", "Co", "Co", "Co", "Co", "Co", "Co", "Co", "Co", "Co", "Co"], "cell": [[6.178, 2.140122, 0.0], [1.2356, 6.420366, 0.0], [1.2356, -3.56687, 24.167073]], "positions": [[3.109958, 3.232717, 21.205928], [8.099019, 4.728176, 19.216501], [3.102737, -1.06841, 21.168282], [1.842533, -1.735277, 19.167559], [4.30839, 1.082923, 21.205928], [3.066512, 0.329176, 19.167559], [5.570951, 3.195693, 21.205928], [4.329766, 2.503778, 19.193029], [5.565366, -1.063092, 21.180393], [5.607125, 4.547676, 19.216501], [6.792076, 1.072266, 21.168282], [5.461155, 0.375604, 19.216501], [8.036886, 3.227232, 21.168282], [6.844653, 2.497068, 19.167559], [0.62075, 0.366037, 1.018913], [8.038783, 4.641519, 23.182431], [1.853599, 2.504658, 1.017459], [1.856845, -1.771724, 23.183884], [3.093213, 4.64079, 1.018913], [3.09092, 0.359794, 23.183884], [4.332936, 6.784751, 1.018913], [4.329766, 2.503778, 23.198662], [4.329766, 2.503778, 1.002681], [4.326596, -1.777195, 23.182431], [5.568612, 4.647761, 1.017459], [5.56632, 0.366766, 23.182431], [6.802687, 6.77928, 1.017459], [6.805933, 2.502897, 23.183884], [0.560513, 0.27938, 4.984842], [5.549575, 1.774838, 2.995415], [1.814879, 2.510487, 5.033784], [0.622646, 1.780323, 3.033061], [3.198378, 4.631952, 4.984842], [1.867456, 3.935289, 3.033061], [3.052408, 0.459879, 4.984842], [3.094166, 6.070648, 3.02095], [4.329766, 2.503778, 5.008314], [3.088582, 1.811862, 2.995415], [5.593021, 4.678379, 5.033784], [4.351142, 3.924633, 2.995415], [6.816999, 6.742833, 5.033784], [5.556796, 6.075965, 3.033061], [1.35106, -1.677017, 15.078952], [6.196111, 0.234161, 17.068379], [4.862754, 3.838095, 15.116598], [3.460077, 3.582513, 17.117321], [7.140845, 2.893567, 15.078952], [5.698824, 2.717583, 17.117321], [3.261794, -0.125582, 15.078952], [1.858566, -0.349718, 17.091851], [6.800966, 5.357274, 15.104486], [4.126539, -1.165478, 17.068379], [2.90772, 2.2982, 15.116598], [7.609048, 4.162406, 17.068379], [5.218825, 1.375039, 15.116598], [3.830398, 1.211237, 17.117321], [2.564355, 4.742569, 11.098894], [6.095178, 0.264987, 13.102449], [4.855951, 3.824851, 11.100347], [3.448776, 3.620003, 13.100996], [7.151322, 2.913273, 11.098894], [5.736941, 2.708625, 13.100996], [3.273622, -0.144509, 11.098894], [1.858566, -0.349718, 13.086218], [6.800966, 5.357274, 11.115126], [5.38591, 5.152064, 13.102449], [2.922591, 2.298931, 11.100347], [1.508211, 2.094282, 13.102449], [5.210756, 1.387552, 11.100347], [3.803581, 1.182705, 13.100996], [2.463421, 4.773394, 7.132964], [7.308473, 6.684573, 9.122391], [4.829134, 3.796319, 7.084023], [3.440708, 3.632517, 9.084745], [1.050484, 0.84515, 7.132964], [5.751812, 2.709356, 9.084745], [4.532993, 6.173033, 7.132964], [1.858566, -0.349718, 9.096857], [6.800966, 5.357274, 7.109492], [5.397738, 5.133138, 9.122391], [2.960709, 2.289972, 7.084023], [1.518688, 2.113989, 9.122391], [5.199456, 1.425042, 7.084023], [3.796779, 1.169461, 9.084745]]}, "relaxed_by_dft_angstrom": {"symbols": ["Co", "Co", "Co", "Co", "Co", "Co", "Co", "Co", "Co", "Co", "Co", "Co", "Co", "Co", "Co", "Co", "Co", "Co", "Co", "Co", "Co", "Co", "Co", "Co", "Co", "Co", "Co", "Co", "Co", "Co", "Co", "Co", "Co", "Co", "Co", "Co", "Co", "Co", "Co", "Co", "Co", "Co", "Co", "Co", "Co", "Co", "Co", "Co", "Co", "Co", "Co", "Co", "Co", "Co", "Co", "Co", "Co", "Co", "Co", "Co", "Co", "Co", "Co", "Co", "Co", "Co", "Co", "Co", "Co", "Co", "Co", "Co", "Co", "Co", "Co", "Co", "Co", "Co", "Co", "Co", "Co", "Co", "Co", "Co"], "cell": [[6.178, 2.140122, 0.0], [1.2356, 6.420366, 0.0], [1.2356, -3.56687, 24.167073]], "positions": [[3.113488, 3.237392, 21.178122], [8.104955, 4.732617, 19.207993], [3.109112, -1.064983, 21.14821], [1.845696, -1.74068, 19.164713], [4.302576, 1.083643, 21.178122], [3.06961, 0.334617, 19.164713], [5.573234, 3.190298, 21.178122], [4.329766, 2.503778, 19.206269], [5.565366, -1.063092, 21.175832], [5.608003, 4.540315, 19.207993], [6.791856, 1.065032, 21.14821], [5.454341, 0.378523, 19.207993], [8.030731, 3.231041, 21.14821], [6.838393, 2.497031, 19.164713], [0.619379, 0.366729, 1.002921], [8.040153, 4.640826, 23.198422], [1.853692, 2.502887, 0.995248], [1.855358, -1.77269, 23.206095], [3.093298, 4.639257, 1.002921], [3.0925, 0.358989, 23.206095], [4.334221, 6.785591, 1.002921], [4.329766, 2.503778, 23.218346], [4.329766, 2.503778, 0.982997], [4.325311, -1.778036, 23.198422], [5.567032, 4.648567, 0.995248], [5.566234, 0.368299, 23.198422], [6.804175, 6.780246, 0.995248], [6.805841, 2.504668, 23.206095], [0.554578, 0.274939, 4.99335], [5.546044, 1.770163, 3.023222], [1.821139, 2.510525, 5.03663], [0.628802, 1.776515, 3.053133], [3.205192, 4.629032, 4.99335], [1.867677, 3.942524, 3.053133], [3.051529, 0.467241, 4.99335], [3.094166, 6.070648, 3.025511], [4.329766, 2.503778, 4.995074], [3.086298, 1.817257, 3.023222], [5.589923, 4.672939, 5.03663], [4.356956, 3.923913, 3.023222], [6.813837, 6.748235, 5.03663], [5.55042, 6.072539, 3.053133], [1.356725, -1.678507, 15.106758], [6.203522, 0.234343, 17.076887], [4.869883, 3.839346, 15.13667], [3.459219, 3.588715, 17.120167], [7.136722, 2.889405, 15.106758], [5.704623, 2.715225, 17.120167], [3.260251, -0.119931, 15.106758], [1.858566, -0.349718, 17.078611], [6.800966, 5.357274, 15.109048], [4.122676, -1.15915, 17.076887], [2.903072, 2.303748, 15.13667], [7.6055, 4.155896, 17.076887], [5.216344, 1.368239, 15.13667], [3.825457, 1.207394, 17.120167], [2.563706, 4.741177, 11.114885], [6.095826, 0.266379, 13.086458], [4.854928, 3.8263, 11.122559], [3.44701, 3.619842, 13.078785], [7.15044, 2.914531, 11.114885], [5.737685, 2.710235, 13.078785], [3.275152, -0.144374, 11.114885], [1.858566, -0.349718, 13.066533], [6.800966, 5.357274, 11.13481], [5.384381, 5.15193, 13.086458], [2.921848, 2.29732, 11.122559], [1.509092, 2.093025, 13.086458], [5.212523, 1.387713, 11.122559], [3.804604, 1.181256, 13.078785], [2.45601, 4.773212, 7.124457], [7.302807, 6.686062, 9.094585], [4.834076, 3.800162, 7.081176], [3.443188, 3.639317, 9.064674], [1.054032, 0.851659, 7.124457], [5.756461, 2.703808, 9.064674], [4.536856, 6.166706, 7.124457], [1.858566, -0.349718, 9.092295], [6.800966, 5.357274, 7.122733], [5.399281, 5.127486, 9.094585], [2.95491, 2.292331, 7.081176], [1.52281, 2.118151, 9.094585], [5.200313, 1.418841, 7.081176], [3.78965, 1.168209, 9.064674]]}}, {"cell": "Σ7(0001) twist boundary with one Mo", "site": "in place of one Co, 0.4 Å from site 1, with like sites only 2.26 Å apart, 10 neighbours at 2.31–2.63 Å and the next at 3.06, -0.2 µB", "energy_from_the_grain_eV": -0.093, "dft_version": "0.2.0", "k_mesh": [5, 5, 2], "energy_eV": -430881.18034918705, "stress_GPa": [[-2.222, -0.0006, 0.0341], [-0.0006, -2.2087, 0.0094], [0.0341, 0.0094, -4.4684]], "total_site_moment_bohr_magnetons": 156.66, "start_made_by": "relaxation in the learned potential PET-OMat", "start_angstrom": {"symbols": ["Co", "Co", "Co", "Co", "Co", "Co", "Co", "Co", "Co", "Co", "Co", "Co", "Co", "Co", "Co", "Co", "Co", "Co", "Co", "Co", "Co", "Co", "Co", "Co", "Co", "Co", "Co", "Co", "Mo", "Co", "Co", "Co", "Co", "Co", "Co", "Co", "Co", "Co", "Co", "Co", "Co", "Co", "Co", "Co", "Co", "Co", "Co", "Co", "Co", "Co", "Co", "Co", "Co", "Co", "Co", "Co", "Co", "Co", "Co", "Co", "Co", "Co", "Co", "Co", "Co", "Co", "Co", "Co", "Co", "Co", "Co", "Co", "Co", "Co", "Co", "Co", "Co", "Co", "Co", "Co", "Co", "Co", "Co", "Co"], "cell": [[6.178, 2.140122, 0.0], [1.2356, 6.420366, 0.0], [1.2356, -3.56687, 24.167073]], "positions": [[3.276504, 3.42643, 21.17361], [8.237492, 4.888444, 19.171192], [3.292162, -0.875024, 21.168273], [2.063191, -1.609028, 19.176856], [4.479065, 1.281241, 21.160539], [3.206963, 0.492662, 19.218455], [5.739998, 3.402449, 21.150388], [4.469741, 2.704648, 19.192941], [5.755056, -0.837411, 21.183787], [5.84979, 4.821815, 19.212791], [6.994831, 1.275761, 21.158122], [5.701727, 0.671548, 19.212791], [8.200398, 3.438114, 21.158122], [6.97351, 2.708341, 19.168089], [0.800402, 0.568952, 1.015675], [8.220006, 4.847555, 23.200999], [2.034348, 2.708392, 0.978855], [2.034035, -1.575524, 23.207218], [3.276159, 4.848782, 0.985074], [3.270492, 0.565052, 23.199092], [4.51066, 6.989209, 0.988077], [4.507164, 2.711335, 23.204691], [4.508591, 2.704791, 0.981382], [4.5114, -1.575018, 23.192873], [5.742416, 4.850131, 0.981858], [5.744036, 0.574511, 23.192873], [6.980637, 6.989027, 0.981858], [6.97968, 2.710152, 23.198934], [0.795838, 0.563818, 5.162734], [5.732603, 1.976814, 3.040255], [2.021122, 2.782251, 4.980446], [0.800242, 2.004921, 3.032521], [3.354983, 4.828168, 4.986111], [2.054718, 4.164438, 3.001683], [3.330255, 0.631185, 4.996838], [3.288701, 6.275049, 3.017007], [4.455893, 2.65197, 4.964362], [3.243014, 2.004196, 3.009417], [5.663878, 4.865648, 4.991173], [4.52494, 4.108545, 3.009417], [6.995646, 6.915877, 4.991173], [5.737796, 6.271825, 3.017658], [1.173158, -1.870967, 15.147783], [5.962334, -0.042513, 17.085851], [4.692902, 3.611782, 15.14005], [3.272119, 3.42796, 17.128908], [6.975651, 2.70422, 15.118202], [5.608942, 2.484276, 17.118927], [3.092619, -0.31948, 15.137348], [1.682125, -0.513065, 17.102843], [6.607278, 5.140345, 15.114101], [3.870234, -1.44257, 17.085851], [2.725408, 2.109399, 15.14005], [7.472504, 4.004941, 17.124592], [5.057398, 1.163009, 15.129615], [3.691755, 1.05241, 17.080186], [2.381487, 4.523501, 11.135425], [5.924482, 0.057719, 13.1072], [4.672715, 3.643124, 11.141646], [3.271208, 3.421595, 13.099411], [6.978891, 2.709639, 11.141781], [5.565057, 2.508558, 13.086779], [3.106607, -0.346967, 11.142496], [1.68395, -0.556849, 13.089306], [6.620848, 5.160783, 11.146189], [5.209467, 4.948746, 13.1072], [2.762304, 2.097089, 11.141646], [1.335939, 1.893544, 13.092999], [5.03716, 1.171504, 11.148717], [3.627512, 0.978369, 13.10098], [2.33324, 4.54365, 7.06108], [7.137042, 6.503824, 9.070433], [4.715826, 3.671975, 7.066744], [3.275454, 3.428557, 9.046102], [0.805322, 0.574769, 7.404869], [5.519095, 2.498104, 9.157624], [4.29976, 6.010995, 7.071137], [1.711738, -0.598387, 9.173137], [6.691684, 5.149973, 7.092886], [5.243109, 4.944891, 9.070433], [2.761589, 2.055667, 7.066744], [1.361259, 1.943799, 9.14989], [5.010192, 1.231889, 7.076801], [3.605516, 0.951259, 9.078167]]}, "relaxed_by_dft_angstrom": {"symbols": ["Co", "Co", "Co", "Co", "Co", "Co", "Co", "Co", "Co", "Co", "Co", "Co", "Co", "Co", "Co", "Co", "Co", "Co", "Co", "Co", "Co", "Co", "Co", "Co", "Co", "Co", "Co", "Co", "Mo", "Co", "Co", "Co", "Co", "Co", "Co", "Co", "Co", "Co", "Co", "Co", "Co", "Co", "Co", "Co", "Co", "Co", "Co", "Co", "Co", "Co", "Co", "Co", "Co", "Co", "Co", "Co", "Co", "Co", "Co", "Co", "Co", "Co", "Co", "Co", "Co", "Co", "Co", "Co", "Co", "Co", "Co", "Co", "Co", "Co", "Co", "Co", "Co", "Co", "Co", "Co", "Co", "Co", "Co", "Co"], "cell": [[6.178, 2.140122, 0.0], [1.2356, 6.420366, 0.0], [1.2356, -3.56687, 24.167073]], "positions": [[3.270538, 3.419939, 21.161523], [8.238968, 4.883091, 19.169253], [3.28713, -0.878811, 21.174502], [2.052701, -1.613863, 19.166051], [4.482604, 1.273539, 21.176292], [3.203492, 0.480301, 19.212424], [5.729368, 3.398916, 21.159677], [4.461702, 2.709392, 19.170052], [5.748336, -0.838859, 21.174981], [5.849349, 4.828618, 19.21235], [7.000935, 1.278283, 21.158125], [5.700616, 0.666923, 19.214607], [8.201914, 3.439715, 21.158458], [6.97858, 2.705393, 19.187974], [0.800379, 0.566869, 1.026421], [8.218549, 4.84595, 23.196765], [2.03587, 2.708282, 0.978712], [2.032694, -1.5787, 23.19709], [3.272888, 4.845712, 0.978258], [3.266471, 0.562244, 23.181681], [4.509443, 6.984565, 0.975762], [4.503648, 2.710808, 23.197274], [4.505665, 2.705751, 0.978168], [4.511289, -1.575896, 23.181751], [5.743885, 4.849703, 0.975473], [5.7411, 0.571529, 23.181361], [6.975108, 6.986331, 0.975718], [6.977564, 2.705836, 23.19167], [0.804097, 0.56896, 5.208987], [5.730973, 1.989671, 3.01379], [2.025169, 2.798422, 4.976356], [0.804156, 2.009475, 3.015759], [3.357802, 4.816728, 4.97552], [2.053301, 4.167251, 2.99471], [3.347414, 0.616881, 4.979763], [3.284756, 6.265477, 3.01479], [4.440597, 2.65225, 4.975213], [3.236731, 1.992741, 2.995037], [5.667451, 4.88718, 4.979192], [4.528035, 4.1042, 2.994896], [6.986039, 6.904399, 4.978054], [5.744354, 6.274561, 3.003101], [1.173822, -1.860653, 15.138428], [5.955067, -0.043524, 17.085129], [4.691676, 3.606615, 15.139933], [3.275835, 3.422962, 17.111582], [6.981491, 2.710803, 15.118552], [5.613458, 2.495533, 17.128272], [3.099451, -0.319771, 15.122012], [1.675443, -0.505336, 17.124265], [6.606679, 5.144287, 15.123401], [3.874885, -1.440655, 17.082652], [2.725497, 2.106237, 15.139602], [7.478167, 4.002598, 17.125167], [5.063533, 1.168471, 15.123934], [3.704015, 1.056634, 17.084845], [2.375664, 4.51941, 11.138173], [5.924534, 0.058679, 13.121968], [4.673316, 3.653351, 11.137657], [3.275409, 3.424044, 13.114624], [6.981173, 2.710235, 11.133637], [5.563263, 2.513035, 13.091664], [3.105844, -0.330566, 11.151325], [1.684166, -0.559189, 13.091722], [6.609857, 5.154367, 11.151453], [5.213515, 4.952345, 13.122062], [2.774438, 2.096989, 11.137943], [1.342315, 1.897772, 13.091892], [5.050137, 1.166423, 11.150986], [3.629632, 0.981171, 13.121674], [2.334553, 4.557596, 7.052977], [7.138071, 6.522021, 9.074678], [4.724336, 3.663655, 7.055048], [3.273131, 3.422719, 9.02547], [0.799962, 0.567933, 7.522372], [5.482367, 2.497059, 9.198045], [4.291253, 6.017665, 7.061406], [1.733529, -0.621502, 9.197796], [6.691239, 5.146516, 7.061306], [5.260103, 4.946198, 9.074525], [2.75492, 2.040959, 7.057002], [1.366799, 1.97119, 9.198676], [5.010077, 1.239604, 7.0611], [3.598677, 0.939474, 9.075839]]}}, {"cell": "Σ7(0001) twist boundary with one Mo", "site": "in place of one Co, 0.0 Å from site 6, with like sites only 2.42 Å apart, 12 neighbours at 2.49–2.56 Å and the next at 3.44, -0.3 µB", "energy_from_the_grain_eV": 0.136, "dft_version": "0.2.0", "k_mesh": [5, 5, 2], "energy_eV": -430880.95623629104, "stress_GPa": [[-2.7039, -0.0223, 0.02], [-0.0223, -2.7435, -0.1102], [0.02, -0.1102, -4.225]], "total_site_moment_bohr_magnetons": 156.4, "start_made_by": "relaxation in the learned potential PET-OMat", "start_angstrom": {"symbols": ["Co", "Co", "Co", "Co", "Co", "Co", "Co", "Co", "Co", "Co", "Co", "Co", "Co", "Co", "Co", "Co", "Co", "Co", "Co", "Co", "Co", "Co", "Co", "Co", "Co", "Co", "Co", "Co", "Co", "Co", "Co", "Co", "Co", "Co", "Co", "Co", "Co", "Co", "Co", "Co", "Co", "Co", "Co", "Co", "Co", "Co", "Co", "Co", "Co", "Co", "Co", "Co", "Co", "Co", "Co", "Co", "Co", "Co", "Co", "Co", "Co", "Co", "Co", "Co", "Co", "Mo", "Co", "Co", "Co", "Co", "Co", "Co", "Co", "Co", "Co", "Co", "Co", "Co", "Co", "Co", "Co", "Co", "Co", "Co"], "cell": [[6.178, 2.140122, 0.0], [1.2356, 6.420366, 0.0], [1.2356, -3.56687, 24.167073]], "positions": [[3.109245, 3.243214, 21.192346], [8.09545, 4.741835, 19.229121], [3.104136, -1.057913, 21.161388], [1.839931, -1.73634, 19.185166], [4.297729, 1.089572, 21.191125], [3.062992, 0.341535, 19.177878], [5.568877, 3.197202, 21.191564], [4.325116, 2.507589, 19.223737], [5.55858, -1.056764, 21.189267], [5.597763, 4.545432, 19.221508], [6.785926, 1.07085, 21.162787], [5.448312, 0.383511, 19.221637], [8.026942, 3.237698, 21.163431], [6.835506, 2.502835, 19.186557], [0.615226, 0.372491, 1.008508], [8.034831, 4.646785, 23.208427], [1.849986, 2.508346, 1.001357], [1.850517, -1.766972, 23.215996], [3.089574, 4.645153, 1.008706], [3.087776, 0.364643, 23.216153], [4.330214, 6.791549, 1.008552], [4.324917, 2.509127, 23.227861], [4.325667, 2.509398, 0.988564], [4.319942, -1.772549, 23.208054], [5.563353, 4.654447, 1.000833], [5.561012, 0.373888, 23.208449], [6.800164, 6.785479, 1.000978], [6.800893, 2.510377, 23.215886], [0.549324, 0.279808, 4.990041], [5.541812, 1.774017, 3.024067], [1.819362, 2.515388, 5.035812], [0.625064, 1.781825, 3.055597], [3.203929, 4.633284, 4.987898], [1.864038, 3.947066, 3.054115], [3.04542, 0.471388, 4.995373], [3.090151, 6.076232, 3.02703], [4.327921, 2.507829, 4.992679], [3.082619, 1.821938, 3.026067], [5.587492, 4.678359, 5.035535], [4.35368, 3.928074, 3.024241], [6.810629, 6.751, 5.03313], [5.545408, 6.077451, 3.055308], [1.379721, -1.673475, 15.113181], [6.216689, 0.233036, 17.100255], [4.864836, 3.811341, 15.179821], [3.462931, 3.582509, 17.150084], [7.129588, 2.89692, 15.11381], [5.714632, 2.701888, 17.14162], [3.250415, -0.097732, 15.150199], [1.864021, -0.358416, 17.099882], [6.837141, 5.354124, 15.152572], [4.137215, -1.171035, 17.082653], [2.913086, 2.303008, 15.159249], [7.624659, 4.136848, 17.105727], [5.224951, 1.34801, 15.14142], [3.843831, 1.200883, 17.140976], [2.588654, 4.746427, 11.119541], [6.133523, 0.274182, 13.091588], [4.851964, 3.795799, 11.088646], [3.423066, 3.600246, 13.083815], [7.145188, 2.920563, 11.120012], [5.741752, 2.674272, 13.084762], [3.2678, -0.123761, 11.082739], [1.840844, -0.333477, 13.07264], [6.840492, 5.356526, 11.101862], [5.392138, 5.148362, 13.08923], [2.930705, 2.294117, 11.111515], [1.54633, 2.070207, 13.09282], [5.221071, 1.366037, 11.129029], [3.813184, 1.212895, 13.08526], [2.464545, 4.770536, 7.116851], [7.313355, 6.689203, 9.084389], [4.844228, 3.797255, 7.077863], [3.444957, 3.639103, 9.050992], [1.063941, 0.84791, 7.115729], [5.768513, 2.698918, 9.055554], [4.547721, 6.164234, 7.1204], [1.862985, -0.351994, 9.081891], [6.808628, 5.356037, 7.119533], [5.407864, 5.126196, 9.097405], [2.962154, 2.290162, 7.073531], [1.533342, 2.109089, 9.080563], [5.209622, 1.418941, 7.074488], [3.803317, 1.171027, 9.051476]]}, "relaxed_by_dft_angstrom": {"symbols": ["Co", "Co", "Co", "Co", "Co", "Co", "Co", "Co", "Co", "Co", "Co", "Co", "Co", "Co", "Co", "Co", "Co", "Co", "Co", "Co", "Co", "Co", "Co", "Co", "Co", "Co", "Co", "Co", "Co", "Co", "Co", "Co", "Co", "Co", "Co", "Co", "Co", "Co", "Co", "Co", "Co", "Co", "Co", "Co", "Co", "Co", "Co", "Co", "Co", "Co", "Co", "Co", "Co", "Co", "Co", "Co", "Co", "Co", "Co", "Co", "Co", "Co", "Co", "Co", "Co", "Mo", "Co", "Co", "Co", "Co", "Co", "Co", "Co", "Co", "Co", "Co", "Co", "Co", "Co", "Co", "Co", "Co", "Co", "Co"], "cell": [[6.178, 2.140122, 0.0], [1.2356, 6.420366, 0.0], [1.2356, -3.56687, 24.167073]], "positions": [[3.109496, 3.244903, 21.199804], [8.094994, 4.75109, 19.233478], [3.103625, -1.055022, 21.167647], [1.843933, -1.731314, 19.186678], [4.298417, 1.09184, 21.195934], [3.06354, 0.345797, 19.178706], [5.569672, 3.200584, 21.201884], [4.328, 2.512697, 19.228949], [5.559063, -1.053426, 21.195716], [5.604201, 4.549333, 19.230596], [6.787272, 1.074417, 21.167764], [5.450259, 0.390319, 19.224617], [8.029404, 3.241453, 21.169344], [6.838842, 2.507637, 19.193605], [0.615897, 0.371998, 1.011655], [8.035629, 4.6478, 23.20701], [1.850741, 2.508087, 1.004823], [1.852294, -1.765735, 23.213579], [3.090297, 4.644112, 1.011521], [3.088353, 0.365566, 23.214422], [4.332042, 6.790625, 1.010919], [4.325931, 2.509831, 23.226137], [4.324925, 2.509045, 0.99209], [4.320829, -1.772309, 23.205393], [5.564235, 4.654007, 1.00492], [5.563048, 0.375233, 23.206973], [6.800661, 6.784663, 1.004058], [6.802983, 2.510454, 23.213505], [0.551279, 0.27007, 4.980831], [5.542278, 1.773036, 3.017013], [1.818931, 2.512042, 5.031785], [0.625091, 1.780259, 3.050326], [3.207854, 4.630011, 4.985005], [1.864591, 3.943785, 3.048265], [3.046891, 0.468629, 4.996192], [3.09245, 6.073384, 3.022003], [4.32861, 2.505436, 4.991918], [3.083249, 1.817661, 3.022023], [5.589779, 4.674163, 5.037128], [4.354955, 3.925503, 3.018967], [6.812188, 6.746794, 5.029222], [5.547005, 6.074955, 3.052844], [1.386311, -1.67559, 15.109324], [6.219953, 0.224925, 17.104523], [4.868418, 3.810866, 15.199648], [3.455798, 3.573023, 17.15833], [7.127177, 2.901493, 15.10927], [5.712045, 2.696367, 17.154053], [3.250131, -0.103729, 15.16139], [1.858776, -0.361358, 17.108125], [6.830993, 5.356093, 15.170843], [4.132252, -1.171454, 17.099366], [2.914359, 2.300481, 15.152788], [7.626058, 4.127869, 17.115993], [5.221109, 1.341163, 15.134273], [3.845366, 1.202432, 17.14983], [2.601743, 4.749622, 11.118168], [6.151076, 0.270554, 13.101009], [4.854459, 3.782326, 11.056174], [3.417706, 3.592274, 13.092183], [7.136509, 2.92886, 11.120244], [5.731566, 2.655937, 13.097561], [3.25915, -0.123267, 11.050958], [1.829603, -0.320187, 13.081501], [6.848279, 5.36374, 11.068669], [5.394875, 5.145791, 13.084259], [2.929558, 2.292211, 11.109452], [1.555235, 2.065193, 13.103059], [5.218096, 1.353824, 11.128761], [3.809675, 1.218649, 13.091657], [2.457589, 4.779576, 7.105358], [7.309265, 6.693375, 9.079013], [4.837926, 3.799783, 7.078437], [3.435861, 3.642716, 9.04466], [1.060884, 0.857261, 7.099333], [5.770527, 2.701907, 9.046959], [4.544129, 6.166822, 7.122593], [1.856422, -0.351331, 9.073996], [6.805854, 5.360712, 7.116768], [5.404976, 5.130315, 9.108726], [2.961662, 2.293232, 7.064338], [1.534197, 2.106629, 9.073293], [5.207801, 1.423853, 7.061168], [3.805919, 1.180625, 9.047003]]}}, {"cell": "Σ7(0001) twist boundary with one Mo", "site": "in place of one Co, 0.0 Å from site 7, 12 neighbours at 2.51–2.55 Å and the next at 3.43, -0.4 µB", "energy_from_the_grain_eV": 0.164, "dft_version": "0.2.0", "k_mesh": [5, 5, 2], "energy_eV": -430880.9282590986, "stress_GPa": [[-2.8038, -0.0027, 0.002], [-0.0027, -2.7962, -0.0088], [0.002, -0.0088, -4.2387]], "total_site_moment_bohr_magnetons": 156.51, "start_made_by": "relaxation in the learned potential PET-OMat", "start_angstrom": {"symbols": ["Co", "Co", "Co", "Co", "Co", "Co", "Co", "Co", "Co", "Co", "Co", "Co", "Co", "Co", "Co", "Co", "Co", "Co", "Co", "Co", "Co", "Co", "Co", "Co", "Co", "Co", "Co", "Co", "Co", "Co", "Co", "Co", "Co", "Co", "Co", "Co", "Co", "Co", "Co", "Co", "Co", "Co", "Co", "Co", "Co", "Co", "Co", "Co", "Co", "Co", "Mo", "Co", "Co", "Co", "Co", "Co", "Co", "Co", "Co", "Co", "Co", "Co", "Co", "Co", "Co", "Co", "Co", "Co", "Co", "Co", "Co", "Co", "Co", "Co", "Co", "Co", "Co", "Co", "Co", "Co", "Co", "Co", "Co", "Co"], "cell": [[6.178, 2.140122, 0.0], [1.2356, 6.420366, 0.0], [1.2356, -3.56687, 24.167073]], "positions": [[3.122709, 3.239721, 21.193984], [8.101409, 4.752087, 19.248372], [3.111898, -1.060722, 21.157752], [1.863754, -1.742461, 19.16792], [4.300066, 1.089651, 21.193984], [3.066241, 0.350333, 19.16792], [5.573404, 3.184307, 21.193984], [4.33206, 2.50456, 19.200337], [5.56766, -1.06231, 21.213189], [5.6294, 4.53681, 19.248372], [6.796917, 1.063648, 21.157752], [5.44337, 0.364905, 19.248372], [8.029765, 3.230509, 21.157752], [6.830584, 2.485442, 19.16792], [0.621756, 0.368236, 1.012754], [8.045257, 4.639966, 23.21255], [1.855517, 2.503926, 1.004459], [1.857147, -1.771268, 23.217155], [3.094921, 4.639749, 1.012754], [3.094492, 0.359013, 23.217155], [4.337101, 6.785938, 1.012754], [4.33206, 2.50456, 23.233813], [4.33206, 2.50456, 0.990853], [4.324777, -1.778868, 23.21255], [5.569782, 4.649627, 1.004459], [5.568544, 0.372336, 23.21255], [6.806481, 6.780494, 1.004459], [6.808941, 2.505568, 23.217155], [0.556251, 0.274636, 4.995745], [5.547869, 1.77059, 3.028349], [1.823157, 2.511724, 5.038891], [0.631246, 1.777119, 3.059187], [3.208736, 4.629819, 4.995745], [1.870049, 3.943525, 3.059187], [3.053193, 0.469103, 4.995745], [3.09646, 6.07143, 3.031371], [4.33206, 2.50456, 4.996937], [3.08852, 1.818623, 3.028349], [5.592716, 4.67375, 5.038891], [4.359791, 3.924466, 3.028349], [6.815907, 6.74857, 5.038891], [5.552485, 6.073279, 3.059187], [1.38496, -1.663067, 15.110264], [6.213398, 0.292585, 17.144894], [4.837403, 3.827431, 15.132248], [3.426136, 3.567301, 17.109298], [7.13874, 2.860393, 15.110264], [5.705383, 2.757742, 17.109298], [3.23688, -0.104013, 15.110264], [1.86086, -0.348936, 17.084286], [6.80326, 5.358056, 15.14985], [4.071417, -1.180532, 17.144894], [2.933749, 2.280763, 15.132248], [7.653765, 4.121382, 17.144894], [5.225029, 1.405485, 15.132248], [3.86466, 1.188637, 17.109298], [2.571734, 4.740788, 11.103316], [6.109707, 0.288429, 13.058627], [4.855141, 3.823812, 11.114156], [3.433317, 3.61321, 13.08153], [7.148852, 2.910931, 11.103316], [5.741552, 2.728569, 13.08153], [3.275592, -0.13804, 11.103316], [1.86086, -0.348936, 13.057524], [6.80326, 5.358056, 11.139368], [5.362463, 5.152114, 13.058627], [2.928015, 2.297935, 11.114156], [1.52401, 2.073138, 13.058627], [5.213024, 1.391933, 11.114156], [3.821312, 1.1719, 13.08153], [2.457047, 4.774295, 7.122134], [7.304886, 6.686364, 9.091815], [4.836656, 3.800888, 7.079848], [3.445227, 3.639719, 9.058762], [1.057214, 0.853379, 7.122134], [5.758554, 2.705, 9.058762], [4.539517, 6.16625, 7.122134], [1.86086, -0.348936, 9.085871], [6.80326, 5.358056, 7.122861], [5.402097, 5.128321, 9.091815], [2.957108, 2.293389, 7.079848], [1.524796, 2.119359, 9.091815], [5.202415, 1.419403, 7.079848], [3.7924, 1.16896, 9.058762]]}, "relaxed_by_dft_angstrom": {"symbols": ["Co", "Co", "Co", "Co", "Co", "Co", "Co", "Co", "Co", "Co", "Co", "Co", "Co", "Co", "Co", "Co", "Co", "Co", "Co", "Co", "Co", "Co", "Co", "Co", "Co", "Co", "Co", "Co", "Co", "Co", "Co", "Co", "Co", "Co", "Co", "Co", "Co", "Co", "Co", "Co", "Co", "Co", "Co", "Co", "Co", "Co", "Co", "Co", "Co", "Co", "Mo", "Co", "Co", "Co", "Co", "Co", "Co", "Co", "Co", "Co", "Co", "Co", "Co", "Co", "Co", "Co", "Co", "Co", "Co", "Co", "Co", "Co", "Co", "Co", "Co", "Co", "Co", "Co", "Co", "Co", "Co", "Co", "Co", "Co"], "cell": [[6.178, 2.140122, 0.0], [1.2356, 6.420366, 0.0], [1.2356, -3.56687, 24.167073]], "positions": [[3.124301, 3.240035, 21.201958], [8.098571, 4.75913, 19.259243], [3.114408, -1.058673, 21.166282], [1.87112, -1.74073, 19.177037], [4.298999, 1.090872, 21.201958], [3.061059, 0.355846, 19.177037], [5.57288, 3.182772, 21.201958], [4.33206, 2.50456, 19.205413], [5.56766, -1.06231, 21.226747], [5.636919, 4.535746, 19.259243], [6.797436, 1.06045, 21.166282], [5.438689, 0.358925, 19.259243], [8.026736, 3.231659, 21.166282], [6.828401, 2.478197, 19.177037], [0.622342, 0.369842, 1.018055], [8.046643, 4.640586, 23.21536], [1.855935, 2.504434, 1.009731], [1.8576, -1.770623, 23.216914], [3.093239, 4.639453, 1.018055], [3.093707, 0.359084, 23.216914], [4.338199, 6.784629, 1.018055], [4.33206, 2.50456, 23.23718], [4.33206, 2.50456, 0.994457], [4.324621, -1.780377, 23.21536], [5.570013, 4.64901, 1.009731], [5.567315, 0.373226, 23.21536], [6.805831, 6.780602, 1.009731], [6.809273, 2.504853, 23.216914], [0.555342, 0.273651, 4.993846], [5.548032, 1.771132, 3.024612], [1.822667, 2.51123, 5.038717], [0.630425, 1.778383, 3.057119], [3.210042, 4.629525, 4.993846], [1.869365, 3.942182, 3.057119], [3.052795, 0.470381, 4.993846], [3.09646, 6.07143, 3.031942], [4.33206, 2.50456, 4.99648], [3.088907, 1.818211, 3.024612], [5.592533, 4.674423, 5.038717], [4.359241, 3.924336, 3.024612], [6.81658, 6.748393, 5.038717], [5.55399, 6.073358, 3.057119], [1.388481, -1.656755, 15.108568], [6.21633, 0.30319, 17.160934], [4.814457, 3.827494, 15.125123], [3.41413, 3.563624, 17.114391], [7.142444, 2.854187, 15.108568], [5.708201, 2.769978, 17.114391], [3.229654, -0.104118, 15.108568], [1.86086, -0.348936, 17.089648], [6.80326, 5.358056, 15.141851], [4.060767, -1.183296, 17.160934], [2.945167, 2.26086, 15.125123], [7.661483, 4.113541, 17.160934], [5.236556, 1.425325, 15.125123], [3.873848, 1.180077, 17.114391], [2.575084, 4.742021, 11.091734], [6.104918, 0.289453, 13.042888], [4.853353, 3.821826, 11.102856], [3.428174, 3.612573, 13.082389], [7.148246, 2.907415, 11.091734], [5.743571, 2.733342, 13.082389], [3.27285, -0.135757, 11.091734], [1.86086, -0.348936, 13.065369], [6.80326, 5.358056, 11.118768], [5.36397, 5.147454, 13.042888], [2.930627, 2.29738, 11.102856], [1.527292, 2.076773, 13.042888], [5.2122, 1.394473, 11.102856], [3.824435, 1.167764, 13.082389], [2.455646, 4.775668, 7.117271], [7.304992, 6.687672, 9.091355], [4.834862, 3.800034, 7.074648], [3.442902, 3.639078, 9.05353], [1.059104, 0.853906, 7.117271], [5.75916, 2.707334, 9.05353], [4.53903, 6.16435, 7.117271], [1.86086, -0.348936, 9.080845], [6.80326, 5.358056, 7.115899], [5.400913, 5.127761, 9.091355], [2.958745, 2.292262, 7.074648], [1.525875, 2.118613, 9.091355], [5.202573, 1.421383, 7.074648], [3.794118, 1.167268, 9.05353]]}}], "run_times": ["r²SCAN lattice constants in the DFT code (2 atoms): 114 s on 16 vCPUs (AMD EPYC).", "r²SCAN equation of state in the DFT code (2 atoms): 35 s on 16 vCPUs (AMD EPYC).", "vibrations with the learned potential PET-OMat (96 atoms): 72 s on 16 vCPUs (AMD EPYC).", "search for sites, and vibrations, with the learned potential PET-OMat, 4 runs (80 to 96 atoms): 68 to 229 s each on 16 vCPUs (AMD EPYC, Intel Xeon).", "r²SCAN relaxation, 13 runs (80 to 96 atoms): 153 to 1,999 s each on 60 vCPUs (AMD EPYC).", "search for the boundary's structure with the learned potential PET-OMat, 3 runs (80 to 96 atoms): 78 to 117 s each on 16 vCPUs (Intel Xeon).", "r²SCAN relaxation (84 atoms): 2,105 s on 16 vCPUs (Intel Xeon)."]}